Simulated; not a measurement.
{"material": "In in Ir at 400 K", "family": "solutes at the grain boundaries of liners, plugs and other chip metals", "design": {"metal": "Ir", "solute": "In", "kelvin": 400}, "subject": "A solute's segregation to high-angle grain boundaries of a metal", "method": "The DFT code: r²SCAN with PAW at 420 eV and Gaussian smearing of 0.2 eV, extrapolated to none, with spin where the host is Co, and a starting spin on solutes that may keep one. One solute lies in a crystal of 96 to 128 atoms, or at one of three high-angle boundaries in a periodic bicrystal of 80 to 112. The learned potential PET-OMat (or PET-MAD, for Ti, and for O and F in Co, Mo and W) picks up to four sites at each, and DFT relaxes them. The boundaries' widths, the harmonic vibrations and the thermal expansion come from such a potential. White and Coghlan's isotherm combines the sites. Each energy is corrected, from DFT's stress, for the strain that the cell would release if the grain could swell or the boundary widen. The boundary's stiffness is the potential's.", "check_against_measurements": {"summary": "No usable free energy of one solute was found measured in any of these metals, so the checks are on others. On fourteen pairs in Cu, Ni, Al, Pt and Nb, the change between two solutes was 0.28 eV off, against 0.46 for predicting no change, and on ten in Fe it was 0.55 against 0.35, mostly since P and S were 1.1 and 0.7 eV too strong, with nearly every large change in the right direction. The measured values were about 0.6 of ours, so the error grows with the strength. Four pairs in hcp metals were checked, which is too few for a verdict. Ca and Y in Mg (−0.37 and −0.25 eV) were near the −0.32 and −0.27 that we derived from single boundaries' profiles (Mouhib 2024, whose own value from the peak is about −0.16, and Robson 2016). Co and Cr in Zr were too strong by 1.2 and 0.5 eV, against tracer diffusion's −0.07 and 0 (Corvalán Moya 2007), and the cause is unchecked. In an as-grown Ru film, which needn't be at equilibrium, one impurity that segregates in our calculation wasn't enriched at the boundaries (Wang and co-workers). Nothing checks the deepest site or the added volume, and the clean boundaries' energies, which the reports print, failed a check against hot metals, by threefold in W and Mo.", "properties": {"free energy of segregation to the boundaries": {"bar": "unchecked", "least_change_taken_as_resolved": "0.7 eV"}}, "failed": {"a clean boundary's energy": "an error in a change of 0.60 in the logarithm, against a bar of 0.30 and 0.50 for predicting no change"}}, "limits": "Three ordered boundaries stand for a polycrystal's. The sites fill independently, so solutes neither attract nor repel one another, beyond their own images 5 to 10 Å away. Whether the solute would dissolve or precipitate isn't tested. A site is set aside if the boundary rebuilds around it and stays so without the solute. In the small cell one grain can slide about 1 Å towards a solute. Such sites are kept, and their number is rough. A solute with no preference comes out near −0.05 eV, since the sites that are counted can make several monolayers. The boundaries in Ti, hcp Co and Au include twins or other boundaries of low energy, since some that are more general rebuild in the potential. r²SCAN in the DFT code gives hcp Co a fault of −75 mJ/m², against a measured 27 (Korner 1983), and magnetises Pd, which is held nonmagnetic here. The causes are unchecked. A solute with spin starts from one state in each cell, and no lower one is sought. In test cells of non-magnetic metals, of which only Cu's had a grain boundary, other starts lowered none by more than 0.13 eV, except Co in Au (0.7 eV). At the twist boundaries of Ti and hcp Co, the k-mesh lacks some of the cell's symmetry along its long axis, which the DFT code may warn of. The effect wasn't measured.", "values": [{"property": "volume that one dissolved atom adds", "value": 4.654, "unit": "Å³"}, {"property": "free energy of segregation to the boundaries", "value": -0.786, "unit": "eV"}, {"property": "segregation energy at the deepest site that was calculated", "value": -1.187, "unit": "eV"}], "free_energy_of_segregation_eV_by_kelvin": {"400": -0.786, "500": -0.776, "600": -0.767, "700": -0.761, "800": -0.757, "900": -0.754}, "report": "Ir is fcc here, with a = 3.844 Å and a bulk modulus of 377 GPa.\nIn the grain, In (in place of one Ir, 12 neighbours at 2.77 Å and the next at 3.83) changes the volume by +4.65 Å³, or +33% of one Ir atom's. The learned potential PET-OMat relaxed that cell, and r²SCAN relaxed it further.\nThe energy to move one In from the grain to each site, without vibrations, so that a negative one attracts it. The learned potential PET-OMat picked and first relaxed these sites, and r²SCAN in the DFT code relaxed them further wherever its forces asked for that. A site's number names a place in that clean boundary, and is the same for every solute in this metal. Its count can take in other sites that are nearly alike.\n  Σ5(210) tilt, clean 1.67 J/m² at 0 K:\n    -1.19 eV, counted as 6.1 sites/nm² (in place of one Ir, 0.0 Å from site 3, 12 neighbours at 2.85–2.95 Å and the next at 3.84)\n    -0.78 eV, counted as 6.1 sites/nm² (in place of one Ir, 0.3 Å from site 4, 11 neighbours at 2.72–3.03 Å and the next at 3.46)\n    -0.66 eV, counted as 6.1 sites/nm² (in place of one Ir, 0.3 Å from site 5, 11 neighbours at 2.71–3.08 Å and the next at 3.42)\n  Σ9(221) tilt, clean 1.33 J/m² at 0 K:\n    -0.47 eV, counted as 9.0 sites/nm² (in place of one Ir, 0.2 Å from site 2, with like sites only 2.72 Å apart, 11 neighbours at 2.58–3.13 Å and the next at 3.63)\n    -0.38 eV, counted as 9.0 sites/nm² (in place of one Ir, 0.2 Å from site 3, with like sites only 2.72 Å apart, 12 neighbours at 2.70–3.20 Å and the next at 3.61)\n    -0.37 eV, counted as 9.0 sites/nm² (in place of one Ir, 0.2 Å from site 4, with like sites only 2.72 Å apart, 11 neighbours at 2.70–2.93 Å and the next at 3.66)\n  Σ5(100) twist, clean 1.35 J/m² at 0 K:\n    -0.91 eV, counted as 5.4 sites/nm² (in place of one Ir, 0.0 Å from site 2, 12 neighbours at 2.81–2.89 Å and the next at 3.83)\n    -0.52 eV, counted as 21.7 sites/nm² (in place of one Ir, 0.1 Å from site 1, with like sites only 2.50 Å apart, 10 neighbours at 2.55–2.84 Å and the next at 3.35)\nTo the three boundaries together, at 400 K and a quarter of a monolayer, the free energy of segregation is -0.79 eV. It would be -0.80 without the vibrations and thermal expansion, which are the learned potential's, on the structures that it relaxed.", "cells": [{"cell": "clean grain", "k_mesh": [6, 6, 6], "energy_eV": -1290461.7079003535, "stress_GPa": [[-0.1337, -0.0, -0.0], [-0.0, -0.1337, 0.0], [-0.0, 0.0, -0.1337]], "total_site_moment_bohr_magnetons": 0.0, "start_made_by": "the ideal lattice", "start_angstrom": {"symbols": ["Ir", "Ir", "Ir", "Ir", "Ir", "Ir", "Ir", "Ir", "Ir", "Ir", "Ir", "Ir", "Ir", "Ir", "Ir", "Ir", "Ir", "Ir", "Ir", "Ir", "Ir", "Ir", "Ir", "Ir", "Ir", "Ir", "Ir", "Ir", "Ir", "Ir", "Ir", "Ir", "Ir", "Ir", "Ir", "Ir", "Ir", "Ir", "Ir", "Ir", "Ir", "Ir", "Ir", "Ir", "Ir", "Ir", "Ir", "Ir", "Ir", "Ir", "Ir", "Ir", "Ir", "Ir", "Ir", "Ir", "Ir", "Ir", "Ir", "Ir", "Ir", "Ir", "Ir", "Ir", "Ir", "Ir", "Ir", "Ir", "Ir", "Ir", "Ir", "Ir", "Ir", "Ir", "Ir", "Ir", "Ir", "Ir", "Ir", "Ir", "Ir", "Ir", "Ir", "Ir", "Ir", "Ir", "Ir", "Ir", "Ir", "Ir", "Ir", "Ir", "Ir", "Ir", "Ir", "Ir", "Ir", "Ir", "Ir", "Ir", "Ir", "Ir", "Ir", "Ir", "Ir", "Ir", "Ir", "Ir"], "cell": [[11.5329, 0.0, 0.0], [0.0, 11.5329, 0.0], [0.0, 0.0, 11.5329]], "positions": [[0.0, 0.0, 0.0], [0.0, 1.92215, 1.92215], [1.92215, 0.0, 1.92215], [1.92215, 1.92215, 0.0], [0.0, 0.0, 3.8443], [0.0, 1.92215, 5.76645], [1.92215, 0.0, 5.76645], [1.92215, 1.92215, 3.8443], [0.0, 0.0, 7.6886], [0.0, 1.92215, 9.61075], [1.92215, 0.0, 9.61075], [1.92215, 1.92215, 7.6886], [0.0, 3.8443, 0.0], [0.0, 5.76645, 1.92215], [1.92215, 3.8443, 1.92215], [1.92215, 5.76645, 0.0], [0.0, 3.8443, 3.8443], [0.0, 5.76645, 5.76645], [1.92215, 3.8443, 5.76645], [1.92215, 5.76645, 3.8443], [0.0, 3.8443, 7.6886], [0.0, 5.76645, 9.61075], [1.92215, 3.8443, 9.61075], [1.92215, 5.76645, 7.6886], [0.0, 7.6886, 0.0], [0.0, 9.61075, 1.92215], [1.92215, 7.6886, 1.92215], [1.92215, 9.61075, 0.0], [0.0, 7.6886, 3.8443], [0.0, 9.61075, 5.76645], [1.92215, 7.6886, 5.76645], [1.92215, 9.61075, 3.8443], [0.0, 7.6886, 7.6886], [0.0, 9.61075, 9.61075], [1.92215, 7.6886, 9.61075], [1.92215, 9.61075, 7.6886], [3.8443, 0.0, 0.0], [3.8443, 1.92215, 1.92215], [5.76645, 0.0, 1.92215], [5.76645, 1.92215, 0.0], [3.8443, 0.0, 3.8443], [3.8443, 1.92215, 5.76645], [5.76645, 0.0, 5.76645], [5.76645, 1.92215, 3.8443], [3.8443, 0.0, 7.6886], [3.8443, 1.92215, 9.61075], [5.76645, 0.0, 9.61075], [5.76645, 1.92215, 7.6886], [3.8443, 3.8443, 0.0], [3.8443, 5.76645, 1.92215], [5.76645, 3.8443, 1.92215], [5.76645, 5.76645, 0.0], [3.8443, 3.8443, 3.8443], [3.8443, 5.76645, 5.76645], [5.76645, 3.8443, 5.76645], [5.76645, 5.76645, 3.8443], [3.8443, 3.8443, 7.6886], [3.8443, 5.76645, 9.61075], [5.76645, 3.8443, 9.61075], [5.76645, 5.76645, 7.6886], [3.8443, 7.6886, 0.0], [3.8443, 9.61075, 1.92215], [5.76645, 7.6886, 1.92215], [5.76645, 9.61075, 0.0], [3.8443, 7.6886, 3.8443], [3.8443, 9.61075, 5.76645], [5.76645, 7.6886, 5.76645], [5.76645, 9.61075, 3.8443], [3.8443, 7.6886, 7.6886], [3.8443, 9.61075, 9.61075], [5.76645, 7.6886, 9.61075], [5.76645, 9.61075, 7.6886], [7.6886, 0.0, 0.0], [7.6886, 1.92215, 1.92215], [9.61075, 0.0, 1.92215], [9.61075, 1.92215, 0.0], [7.6886, 0.0, 3.8443], [7.6886, 1.92215, 5.76645], [9.61075, 0.0, 5.76645], [9.61075, 1.92215, 3.8443], [7.6886, 0.0, 7.6886], [7.6886, 1.92215, 9.61075], [9.61075, 0.0, 9.61075], [9.61075, 1.92215, 7.6886], [7.6886, 3.8443, 0.0], [7.6886, 5.76645, 1.92215], [9.61075, 3.8443, 1.92215], [9.61075, 5.76645, 0.0], [7.6886, 3.8443, 3.8443], [7.6886, 5.76645, 5.76645], [9.61075, 3.8443, 5.76645], [9.61075, 5.76645, 3.8443], [7.6886, 3.8443, 7.6886], [7.6886, 5.76645, 9.61075], [9.61075, 3.8443, 9.61075], [9.61075, 5.76645, 7.6886], [7.6886, 7.6886, 0.0], [7.6886, 9.61075, 1.92215], [9.61075, 7.6886, 1.92215], [9.61075, 9.61075, 0.0], [7.6886, 7.6886, 3.8443], [7.6886, 9.61075, 5.76645], [9.61075, 7.6886, 5.76645], [9.61075, 9.61075, 3.8443], [7.6886, 7.6886, 7.6886], [7.6886, 9.61075, 9.61075], [9.61075, 7.6886, 9.61075], [9.61075, 9.61075, 7.6886]]}, "relaxed_by_dft_angstrom": {"symbols": ["Ir", "Ir", "Ir", "Ir", "Ir", "Ir", "Ir", "Ir", "Ir", "Ir", "Ir", "Ir", "Ir", "Ir", "Ir", "Ir", "Ir", "Ir", "Ir", "Ir", "Ir", "Ir", "Ir", "Ir", "Ir", "Ir", "Ir", "Ir", "Ir", "Ir", "Ir", "Ir", "Ir", "Ir", "Ir", "Ir", "Ir", "Ir", "Ir", "Ir", "Ir", "Ir", "Ir", "Ir", "Ir", "Ir", "Ir", "Ir", "Ir", "Ir", "Ir", "Ir", "Ir", "Ir", "Ir", "Ir", "Ir", "Ir", "Ir", "Ir", "Ir", "Ir", "Ir", "Ir", "Ir", "Ir", "Ir", "Ir", "Ir", "Ir", "Ir", "Ir", "Ir", "Ir", "Ir", "Ir", "Ir", "Ir", "Ir", "Ir", "Ir", "Ir", "Ir", "Ir", "Ir", "Ir", "Ir", "Ir", "Ir", "Ir", "Ir", "Ir", "Ir", "Ir", "Ir", "Ir", "Ir", "Ir", "Ir", "Ir", "Ir", "Ir", "Ir", "Ir", "Ir", "Ir", "Ir", "Ir"], "cell": [[11.5329, 0.0, 0.0], [0.0, 11.5329, 0.0], [0.0, 0.0, 11.5329]], "positions": [[-0.0, -0.0, -0.0], [-0.0, 1.92215, 1.92215], [1.92215, -0.0, 1.92215], [1.92215, 1.92215, -0.0], [-0.0, -0.0, 3.8443], [-0.0, 1.92215, 5.76645], [1.92215, -0.0, 5.76645], [1.92215, 1.92215, 3.8443], [-0.0, -0.0, 7.6886], [-0.0, 1.92215, 9.61075], [1.92215, -0.0, 9.61075], [1.92215, 1.92215, 7.6886], [-0.0, 3.8443, -0.0], [-0.0, 5.76645, 1.92215], [1.92215, 3.8443, 1.92215], [1.92215, 5.76645, -0.0], [-0.0, 3.8443, 3.8443], [-0.0, 5.76645, 5.76645], [1.92215, 3.8443, 5.76645], [1.92215, 5.76645, 3.8443], [-0.0, 3.8443, 7.6886], [-0.0, 5.76645, 9.61075], [1.92215, 3.8443, 9.61075], [1.92215, 5.76645, 7.6886], [-0.0, 7.6886, -0.0], [-0.0, 9.61075, 1.92215], [1.92215, 7.6886, 1.92215], [1.92215, 9.61075, -0.0], [-0.0, 7.6886, 3.8443], [-0.0, 9.61075, 5.76645], [1.92215, 7.6886, 5.76645], [1.92215, 9.61075, 3.8443], [-0.0, 7.6886, 7.6886], [-0.0, 9.61075, 9.61075], [1.92215, 7.6886, 9.61075], [1.92215, 9.61075, 7.6886], [3.8443, -0.0, -0.0], [3.8443, 1.92215, 1.92215], [5.76645, -0.0, 1.92215], [5.76645, 1.92215, -0.0], [3.8443, -0.0, 3.8443], [3.8443, 1.92215, 5.76645], [5.76645, -0.0, 5.76645], [5.76645, 1.92215, 3.8443], [3.8443, -0.0, 7.6886], [3.8443, 1.92215, 9.61075], [5.76645, -0.0, 9.61075], [5.76645, 1.92215, 7.6886], [3.8443, 3.8443, -0.0], [3.8443, 5.76645, 1.92215], [5.76645, 3.8443, 1.92215], [5.76645, 5.76645, -0.0], [3.8443, 3.8443, 3.8443], [3.8443, 5.76645, 5.76645], [5.76645, 3.8443, 5.76645], [5.76645, 5.76645, 3.8443], [3.8443, 3.8443, 7.6886], [3.8443, 5.76645, 9.61075], [5.76645, 3.8443, 9.61075], [5.76645, 5.76645, 7.6886], [3.8443, 7.6886, -0.0], [3.8443, 9.61075, 1.92215], [5.76645, 7.6886, 1.92215], [5.76645, 9.61075, -0.0], [3.8443, 7.6886, 3.8443], [3.8443, 9.61075, 5.76645], [5.76645, 7.6886, 5.76645], [5.76645, 9.61075, 3.8443], [3.8443, 7.6886, 7.6886], [3.8443, 9.61075, 9.61075], [5.76645, 7.6886, 9.61075], [5.76645, 9.61075, 7.6886], [7.6886, -0.0, -0.0], [7.6886, 1.92215, 1.92215], [9.61075, -0.0, 1.92215], [9.61075, 1.92215, -0.0], [7.6886, -0.0, 3.8443], [7.6886, 1.92215, 5.76645], [9.61075, -0.0, 5.76645], [9.61075, 1.92215, 3.8443], [7.6886, -0.0, 7.6886], [7.6886, 1.92215, 9.61075], [9.61075, -0.0, 9.61075], [9.61075, 1.92215, 7.6886], [7.6886, 3.8443, -0.0], [7.6886, 5.76645, 1.92215], [9.61075, 3.8443, 1.92215], [9.61075, 5.76645, -0.0], [7.6886, 3.8443, 3.8443], [7.6886, 5.76645, 5.76645], [9.61075, 3.8443, 5.76645], [9.61075, 5.76645, 3.8443], [7.6886, 3.8443, 7.6886], [7.6886, 5.76645, 9.61075], [9.61075, 3.8443, 9.61075], [9.61075, 5.76645, 7.6886], [7.6886, 7.6886, -0.0], [7.6886, 9.61075, 1.92215], [9.61075, 7.6886, 1.92215], [9.61075, 9.61075, -0.0], [7.6886, 7.6886, 3.8443], [7.6886, 9.61075, 5.76645], [9.61075, 7.6886, 5.76645], [9.61075, 9.61075, 3.8443], [7.6886, 7.6886, 7.6886], [7.6886, 9.61075, 9.61075], [9.61075, 7.6886, 9.61075], [9.61075, 9.61075, 7.6886]]}}, {"cell": "grain with one In", "site": "in place of one Ir, 12 neighbours at 2.77 Å and the next at 3.83", "energy_from_the_grain_eV": 0.0, "k_mesh": [6, 6, 6], "energy_eV": -1284124.3726928162, "stress_GPa": [[-1.2786, -0.0, 0.0], [-0.0, -1.2786, 0.0], [0.0, 0.0, -1.2786]], "total_site_moment_bohr_magnetons": 0.0, "start_made_by": "relaxation in the learned potential PET-OMat", "start_angstrom": {"symbols": ["In", "Ir", "Ir", "Ir", "Ir", "Ir", "Ir", "Ir", "Ir", "Ir", "Ir", "Ir", "Ir", "Ir", "Ir", "Ir", "Ir", "Ir", "Ir", "Ir", "Ir", "Ir", "Ir", "Ir", "Ir", "Ir", "Ir", "Ir", "Ir", "Ir", "Ir", "Ir", "Ir", "Ir", "Ir", "Ir", "Ir", "Ir", "Ir", "Ir", "Ir", "Ir", "Ir", "Ir", "Ir", "Ir", "Ir", "Ir", "Ir", "Ir", "Ir", "Ir", "Ir", "Ir", "Ir", "Ir", "Ir", "Ir", "Ir", "Ir", "Ir", "Ir", "Ir", "Ir", "Ir", "Ir", "Ir", "Ir", "Ir", "Ir", "Ir", "Ir", "Ir", "Ir", "Ir", "Ir", "Ir", "Ir", "Ir", "Ir", "Ir", "Ir", "Ir", "Ir", "Ir", "Ir", "Ir", "Ir", "Ir", "Ir", "Ir", "Ir", "Ir", "Ir", "Ir", "Ir", "Ir", "Ir", "Ir", "Ir", "Ir", "Ir", "Ir", "Ir", "Ir", "Ir", "Ir", "Ir"], "cell": [[11.5329, 0.0, 0.0], [0.0, 11.5329, 0.0], [0.0, 0.0, 11.5329]], "positions": [[0.001142, 0.002503, 0.005775], [0.001142, 1.962537, 1.965809], [1.961176, 0.002503, 1.965809], [1.961176, 1.962537, 0.005775], [0.001142, 0.002503, 3.839131], [0.001142, 1.925833, 5.772225], [1.924471, 0.002503, 5.772225], [1.924816, 1.926178, 3.854229], [0.001142, 0.002503, 7.705319], [0.001142, 1.962537, 9.578641], [1.961176, 0.002503, 9.578641], [1.924816, 1.926178, 7.690221], [0.001142, 3.835859, 0.005775], [0.001142, 5.768953, 1.929105], [1.924816, 3.850957, 1.92945], [1.924471, 5.768953, 0.005775], [0.001142, 3.858689, 3.861961], [0.001142, 5.768953, 5.772225], [1.927283, 3.847628, 5.772225], [1.927283, 5.768953, 3.8509], [0.001142, 3.858689, 7.68249], [0.001142, 5.768953, 9.615346], [1.924816, 3.850957, 9.615], [1.927283, 5.768953, 7.69355], [0.001142, 7.702047, 0.005775], [0.001142, 9.575369, 1.965809], [1.924816, 7.686949, 1.92945], [1.961176, 9.575369, 0.005775], [0.001142, 7.679218, 3.861961], [0.001142, 9.612074, 5.772225], [1.927283, 7.690278, 5.772225], [1.924816, 9.611728, 3.854229], [0.001142, 7.679218, 7.68249], [0.001142, 9.575369, 9.578641], [1.924816, 7.686949, 9.615], [1.924816, 9.611728, 7.690221], [3.834497, 0.002503, 0.005775], [3.849596, 1.926178, 1.92945], [5.767592, 0.002503, 1.929105], [5.767592, 1.925833, 0.005775], [3.857327, 0.002503, 3.861961], [3.846267, 1.928644, 5.772225], [5.767592, 0.002503, 5.772225], [5.767592, 1.928644, 3.8509], [3.857327, 0.002503, 7.68249], [3.849596, 1.926178, 9.615], [5.767592, 0.002503, 9.615346], [5.767592, 1.928644, 7.69355], [3.857327, 3.858689, 0.005775], [3.846267, 5.768953, 1.931916], [5.767592, 3.847628, 1.931916], [5.767592, 5.768953, 0.005775], [3.845751, 3.847112, 3.850384], [3.847025, 5.768953, 5.772225], [5.767592, 3.848386, 5.772225], [5.767592, 5.768953, 3.851658], [3.845751, 3.847112, 7.694066], [3.846267, 5.768953, 9.612534], [5.767592, 3.847628, 9.612534], [5.767592, 5.768953, 7.692792], [3.857327, 7.679218, 0.005775], [3.849596, 9.611728, 1.92945], [5.767592, 7.690278, 1.931916], [5.767592, 9.612074, 0.005775], [3.845751, 7.690794, 3.850384], [3.846267, 9.609262, 5.772225], [5.767592, 7.68952, 5.772225], [5.767592, 9.609262, 3.8509], [3.845751, 7.690794, 7.694066], [3.849596, 9.611728, 9.615], [5.767592, 7.690278, 9.612534], [5.767592, 9.609262, 7.69355], [7.700686, 0.002503, 0.005775], [7.685587, 1.926178, 1.92945], [9.574007, 0.002503, 1.965809], [9.574007, 1.962537, 0.005775], [7.677856, 0.002503, 3.861961], [7.688917, 1.928644, 5.772225], [9.610712, 0.002503, 5.772225], [9.610367, 1.926178, 3.854229], [7.677856, 0.002503, 7.68249], [7.685587, 1.926178, 9.615], [9.574007, 0.002503, 9.578641], [9.610367, 1.926178, 7.690221], [7.677856, 3.858689, 0.005775], [7.688917, 5.768953, 1.931916], [9.610367, 3.850957, 1.92945], [9.610712, 5.768953, 0.005775], [7.689433, 3.847112, 3.850384], [7.688159, 5.768953, 5.772225], [9.607901, 3.847628, 5.772225], [9.607901, 5.768953, 3.8509], [7.689433, 3.847112, 7.694066], [7.688917, 5.768953, 9.612534], [9.610367, 3.850957, 9.615], [9.607901, 5.768953, 7.69355], [7.677856, 7.679218, 0.005775], [7.685587, 9.611728, 1.92945], [9.610367, 7.686949, 1.92945], [9.574007, 9.575369, 0.005775], [7.689433, 7.690794, 3.850384], [7.688917, 9.609262, 5.772225], [9.607901, 7.690278, 5.772225], [9.610367, 9.611728, 3.854229], [7.689433, 7.690794, 7.694066], [7.685587, 9.611728, 9.615], [9.610367, 7.686949, 9.615], [9.610367, 9.611728, 7.690221]]}, "relaxed_by_dft_angstrom": {"symbols": ["In", "Ir", "Ir", "Ir", "Ir", "Ir", "Ir", "Ir", "Ir", "Ir", "Ir", "Ir", "Ir", "Ir", "Ir", "Ir", "Ir", "Ir", "Ir", "Ir", "Ir", "Ir", "Ir", "Ir", "Ir", "Ir", "Ir", "Ir", "Ir", "Ir", "Ir", "Ir", "Ir", "Ir", "Ir", "Ir", "Ir", "Ir", "Ir", "Ir", "Ir", "Ir", "Ir", "Ir", "Ir", "Ir", "Ir", "Ir", "Ir", "Ir", "Ir", "Ir", "Ir", "Ir", "Ir", "Ir", "Ir", "Ir", "Ir", "Ir", "Ir", "Ir", "Ir", "Ir", "Ir", "Ir", "Ir", "Ir", "Ir", "Ir", "Ir", "Ir", "Ir", "Ir", "Ir", "Ir", "Ir", "Ir", "Ir", "Ir", "Ir", "Ir", "Ir", "Ir", "Ir", "Ir", "Ir", "Ir", "Ir", "Ir", "Ir", "Ir", "Ir", "Ir", "Ir", "Ir", "Ir", "Ir", "Ir", "Ir", "Ir", "Ir", "Ir", "Ir", "Ir", "Ir", "Ir", "Ir"], "cell": [[11.5329, 0.0, 0.0], [0.0, 11.5329, 0.0], [0.0, 0.0, 11.5329]], "positions": [[0.001142, 0.002503, 0.005775], [0.001142, 1.958105, 1.961377], [1.956743, 0.002503, 1.961377], [1.956743, 1.958105, 0.005775], [0.001142, 0.002503, 3.839038], [0.001142, 1.924043, 5.772225], [1.922682, 0.002503, 5.772225], [1.925486, 1.926848, 3.852933], [0.001142, 0.002503, 7.705412], [0.001142, 1.958105, 9.583074], [1.956743, 0.002503, 9.583074], [1.925486, 1.926848, 7.691517], [0.001142, 3.835766, 0.005775], [0.001142, 5.768953, 1.927315], [1.925486, 3.849661, 1.93012], [1.922682, 5.768953, 0.005775], [0.001142, 3.860717, 3.863989], [0.001142, 5.768953, 5.772225], [1.927362, 3.847282, 5.772225], [1.927362, 5.768953, 3.850554], [0.001142, 3.860717, 7.680461], [0.001142, 5.768953, 9.617135], [1.925486, 3.849661, 9.614331], [1.927362, 5.768953, 7.693896], [0.001142, 7.70214, 0.005775], [0.001142, 9.579802, 1.961377], [1.925486, 7.688245, 1.93012], [1.956743, 9.579802, 0.005775], [0.001142, 7.677189, 3.863989], [0.001142, 9.613863, 5.772225], [1.927362, 7.690624, 5.772225], [1.925486, 9.611059, 3.852933], [0.001142, 7.677189, 7.680461], [0.001142, 9.579802, 9.583074], [1.925486, 7.688245, 9.614331], [1.925486, 9.611059, 7.691517], [3.834405, 0.002503, 0.005775], [3.8483, 1.926848, 1.93012], [5.767592, 0.002503, 1.927315], [5.767592, 1.924043, 0.005775], [3.859356, 0.002503, 3.863989], [3.845921, 1.928723, 5.772225], [5.767592, 0.002503, 5.772225], [5.767592, 1.928723, 3.850554], [3.859356, 0.002503, 7.680461], [3.8483, 1.926848, 9.614331], [5.767592, 0.002503, 9.617135], [5.767592, 1.928723, 7.693896], [3.859356, 3.860717, 0.005775], [3.845921, 5.768953, 1.931995], [5.767592, 3.847282, 1.931995], [5.767592, 5.768953, 0.005775], [3.845673, 3.847034, 3.850306], [3.847034, 5.768953, 5.772225], [5.767592, 3.848396, 5.772225], [5.767592, 5.768953, 3.851668], [3.845673, 3.847034, 7.694144], [3.845921, 5.768953, 9.612455], [5.767592, 3.847282, 9.612455], [5.767592, 5.768953, 7.692783], [3.859356, 7.677189, 0.005775], [3.8483, 9.611059, 1.93012], [5.767592, 7.690624, 1.931995], [5.767592, 9.613863, 0.005775], [3.845673, 7.690872, 3.850306], [3.845921, 9.609183, 5.772225], [5.767592, 7.689511, 5.772225], [5.767592, 9.609183, 3.850554], [3.845673, 7.690872, 7.694144], [3.8483, 9.611059, 9.614331], [5.767592, 7.690624, 9.612455], [5.767592, 9.609183, 7.693896], [7.700779, 0.002503, 0.005775], [7.686884, 1.926848, 1.93012], [9.57844, 0.002503, 1.961377], [9.57844, 1.958105, 0.005775], [7.675828, 0.002503, 3.863989], [7.689263, 1.928723, 5.772225], [9.612502, 0.002503, 5.772225], [9.609697, 1.926848, 3.852933], [7.675828, 0.002503, 7.680461], [7.686884, 1.926848, 9.614331], [9.57844, 0.002503, 9.583074], [9.609697, 1.926848, 7.691517], [7.675828, 3.860717, 0.005775], [7.689263, 5.768953, 1.931995], [9.609697, 3.849661, 1.93012], [9.612502, 5.768953, 0.005775], [7.689511, 3.847034, 3.850306], [7.688149, 5.768953, 5.772225], [9.607821, 3.847282, 5.772225], [9.607821, 5.768953, 3.850554], [7.689511, 3.847034, 7.694144], [7.689263, 5.768953, 9.612455], [9.609697, 3.849661, 9.614331], [9.607821, 5.768953, 7.693896], [7.675828, 7.677189, 0.005775], [7.686884, 9.611059, 1.93012], [9.609697, 7.688245, 1.93012], [9.57844, 9.579802, 0.005775], [7.689511, 7.690872, 3.850306], [7.689263, 9.609183, 5.772225], [9.607821, 7.690624, 5.772225], [9.609697, 9.611059, 3.852933], [7.689511, 7.690872, 7.694144], [7.686884, 9.611059, 9.614331], [9.609697, 7.688245, 9.614331], [9.609697, 9.611059, 7.691517]]}}, {"cell": "clean Σ5(210) tilt boundary", "k_mesh": [4, 4, 2], "energy_eV": -1051473.5005912539, "stress_GPa": [[4.3526, 0.0093, -0.1325], [0.0093, 4.9771, -0.5506], [-0.1325, -0.5506, -0.8542]], "total_site_moment_bohr_magnetons": 0.0, "start_made_by": "relaxation in the learned potential PET-OMat", "start_angstrom": {"symbols": ["Ir", "Ir", "Ir", "Ir", "Ir", "Ir", "Ir", "Ir", "Ir", "Ir", "Ir", "Ir", "Ir", "Ir", "Ir", "Ir", "Ir", "Ir", "Ir", "Ir", "Ir", "Ir", "Ir", "Ir", "Ir", "Ir", "Ir", "Ir", "Ir", "Ir", "Ir", "Ir", "Ir", "Ir", "Ir", "Ir", "Ir", "Ir", "Ir", "Ir", "Ir", "Ir", "Ir", "Ir", "Ir", "Ir", "Ir", "Ir", "Ir", "Ir", "Ir", "Ir", "Ir", "Ir", "Ir", "Ir", "Ir", "Ir", "Ir", "Ir", "Ir", "Ir", "Ir", "Ir", "Ir", "Ir", "Ir", "Ir", "Ir", "Ir", "Ir", "Ir", "Ir", "Ir", "Ir", "Ir", "Ir", "Ir", "Ir", "Ir", "Ir", "Ir", "Ir", "Ir", "Ir", "Ir", "Ir", "Ir"], "cell": [[7.6886, 0.0, 0.0], [0.0, 8.596116, 0.0], [1.890114, -0.787977, 19.69206]], "positions": [[5.745089, 3.503248, 15.555771], [5.747424, 0.955729, 16.19717], [3.823644, 2.66085, 17.117439], [3.823365, 0.11737, 18.029207], [5.74536, 1.806899, 18.804414], [9.588914, -0.77176, 19.70333], [1.931605, 1.735617, 0.910186], [3.853599, 3.425146, 1.685393], [3.85332, 0.881667, 2.597161], [1.929541, 2.586787, 3.51743], [1.931875, 0.039269, 4.158829], [3.830864, 1.742707, 14.346239], [5.760221, 3.463011, 13.145209], [1.914911, 0.926556, 12.472252], [3.837182, 2.613787, 11.614304], [3.838353, 0.076797, 10.681749], [1.916332, 1.771258, 9.8573], [3.838612, 3.46572, 9.032851], [3.839782, 0.92873, 8.100296], [5.762053, 2.61596, 7.242348], [1.916743, 0.079505, 6.569391], [3.8461, 1.79981, 5.368361], [7.667239, 7.801306, 15.555771], [7.669574, 5.253787, 16.19717], [5.745794, 6.958908, 17.117439], [5.745515, 4.415428, 18.029207], [7.66751, 6.104957, 18.804414], [3.822464, 3.526299, 19.70333], [3.853755, 6.033675, 0.910186], [5.775749, 7.723204, 1.685393], [5.77547, 5.179725, 2.597161], [3.851691, 6.884845, 3.51743], [3.854025, 4.337327, 4.158829], [5.753014, 6.040765, 14.346239], [7.682371, 7.761069, 13.145209], [3.837061, 5.224614, 12.472252], [5.759332, 6.911845, 11.614304], [5.760503, 4.374855, 10.681749], [3.838482, 6.069316, 9.8573], [5.760762, 7.763778, 9.032851], [5.761932, 5.226788, 8.100296], [7.684203, 6.914018, 7.242348], [3.838893, 4.377563, 6.569391], [5.76825, 6.097868, 5.368361], [1.900789, 3.503248, 15.555771], [1.903124, 0.955729, 16.19717], [7.667944, 2.66085, 17.117439], [7.667665, 0.11737, 18.029207], [1.90106, 1.806899, 18.804414], [5.744614, -0.77176, 19.70333], [5.775905, 1.735617, 0.910186], [7.697899, 3.425146, 1.685393], [7.69762, 0.881667, 2.597161], [5.773841, 2.586787, 3.51743], [5.776175, 0.039269, 4.158829], [7.675164, 1.742707, 14.346239], [1.915921, 3.463011, 13.145209], [5.759211, 0.926556, 12.472252], [7.681482, 2.613787, 11.614304], [7.682653, 0.076797, 10.681749], [5.760632, 1.771258, 9.8573], [7.682912, 3.46572, 9.032851], [7.684082, 0.92873, 8.100296], [1.917753, 2.61596, 7.242348], [5.761043, 0.079505, 6.569391], [7.6904, 1.79981, 5.368361], [3.822939, 7.801306, 15.555771], [3.825274, 5.253787, 16.19717], [1.901494, 6.958908, 17.117439], [1.901215, 4.415428, 18.029207], [3.82321, 6.104957, 18.804414], [7.666764, 3.526299, 19.70333], [7.698055, 6.033675, 0.910186], [1.931449, 7.723204, 1.685393], [1.93117, 5.179725, 2.597161], [7.695991, 6.884845, 3.51743], [7.698325, 4.337327, 4.158829], [1.908714, 6.040765, 14.346239], [3.838071, 7.761069, 13.145209], [7.681361, 5.224614, 12.472252], [1.915032, 6.911845, 11.614304], [1.916203, 4.374855, 10.681749], [7.682782, 6.069316, 9.8573], [1.916462, 7.763778, 9.032851], [1.917632, 5.226788, 8.100296], [3.839903, 6.914018, 7.242348], [7.683193, 4.377563, 6.569391], [1.92395, 6.097868, 5.368361]]}, "relaxed_by_dft_angstrom": {"symbols": ["Ir", "Ir", "Ir", "Ir", "Ir", "Ir", "Ir", "Ir", "Ir", "Ir", "Ir", "Ir", "Ir", "Ir", "Ir", "Ir", "Ir", "Ir", "Ir", "Ir", "Ir", "Ir", "Ir", "Ir", "Ir", "Ir", "Ir", "Ir", "Ir", "Ir", "Ir", "Ir", "Ir", "Ir", "Ir", "Ir", "Ir", "Ir", "Ir", "Ir", "Ir", "Ir", "Ir", "Ir", "Ir", "Ir", "Ir", "Ir", "Ir", "Ir", "Ir", "Ir", "Ir", "Ir", "Ir", "Ir", "Ir", "Ir", "Ir", "Ir", "Ir", "Ir", "Ir", "Ir", "Ir", "Ir", "Ir", "Ir", "Ir", "Ir", "Ir", "Ir", "Ir", "Ir", "Ir", "Ir", "Ir", "Ir", "Ir", "Ir", "Ir", "Ir", "Ir", "Ir", "Ir", "Ir", "Ir", "Ir"], "cell": [[7.6886, 0.0, 0.0], [0.0, 8.596116, 0.0], [1.890114, -0.787977, 19.69206]], "positions": [[5.74507, 3.507151, 15.552543], [5.747005, 0.956034, 16.211395], [3.823816, 2.675228, 17.130633], [3.823173, 0.119091, 18.03017], [5.745044, 1.812595, 18.803664], [9.588914, -0.771759, 19.70333], [1.93192, 1.729922, 0.910936], [3.853791, 3.423425, 1.68443], [3.853148, 0.867288, 2.583967], [1.929959, 2.586482, 3.503205], [1.931894, 0.035366, 4.162057], [3.831095, 1.735178, 14.336162], [5.760134, 3.450643, 13.148311], [1.9144, 0.919624, 12.457436], [3.837119, 2.622709, 11.604818], [3.838188, 0.066675, 10.683471], [1.916332, 1.771258, 9.8573], [3.838776, 3.475842, 9.031129], [3.839846, 0.919807, 8.109782], [5.762564, 2.622892, 7.257164], [1.91683, 0.091873, 6.566289], [3.84587, 1.807338, 5.378438], [7.66722, 7.805209, 15.552543], [7.669155, 5.254092, 16.211395], [5.745966, 6.973286, 17.130633], [5.745323, 4.417149, 18.03017], [7.667194, 6.110653, 18.803664], [3.822464, 3.526299, 19.70333], [3.85407, 6.02798, 0.910936], [5.775941, 7.721483, 1.68443], [5.775298, 5.165346, 2.583967], [3.852109, 6.88454, 3.503205], [3.854044, 4.333424, 4.162057], [5.753245, 6.033236, 14.336162], [7.682284, 7.748701, 13.148311], [3.83655, 5.217682, 12.457436], [5.759269, 6.920767, 11.604818], [5.760338, 4.364733, 10.683471], [3.838482, 6.069316, 9.8573], [5.760926, 7.7739, 9.031129], [5.761996, 5.217865, 8.109782], [7.684714, 6.92095, 7.257164], [3.83898, 4.389931, 6.566289], [5.76802, 6.105396, 5.378438], [1.90077, 3.507151, 15.552543], [1.902705, 0.956034, 16.211395], [7.668116, 2.675228, 17.130633], [7.667473, 0.119091, 18.03017], [1.900744, 1.812595, 18.803664], [5.744614, -0.771759, 19.70333], [5.77622, 1.729922, 0.910936], [7.698091, 3.423425, 1.68443], [7.697448, 0.867288, 2.583967], [5.774259, 2.586482, 3.503205], [5.776194, 0.035366, 4.162057], [7.675395, 1.735178, 14.336162], [1.915834, 3.450643, 13.148311], [5.7587, 0.919624, 12.457436], [7.681419, 2.622709, 11.604818], [7.682488, 0.066675, 10.683471], [5.760632, 1.771258, 9.8573], [7.683076, 3.475842, 9.031129], [7.684146, 0.919807, 8.109782], [1.918264, 2.622892, 7.257164], [5.76113, 0.091873, 6.566289], [7.69017, 1.807338, 5.378438], [3.82292, 7.805209, 15.552543], [3.824855, 5.254092, 16.211395], [1.901666, 6.973286, 17.130633], [1.901023, 4.417149, 18.03017], [3.822894, 6.110653, 18.803664], [7.666764, 3.526299, 19.70333], [7.69837, 6.02798, 0.910936], [1.931641, 7.721483, 1.68443], [1.930998, 5.165346, 2.583967], [7.696409, 6.88454, 3.503205], [7.698344, 4.333424, 4.162057], [1.908945, 6.033236, 14.336162], [3.837984, 7.748701, 13.148311], [7.68085, 5.217682, 12.457436], [1.914969, 6.920767, 11.604818], [1.916038, 4.364733, 10.683471], [7.682782, 6.069316, 9.8573], [1.916626, 7.7739, 9.031129], [1.917696, 5.217865, 8.109782], [3.840414, 6.92095, 7.257164], [7.68328, 4.389931, 6.566289], [1.92372, 6.105396, 5.378438]]}}, {"cell": "Σ5(210) tilt boundary with one In", "site": "in place of one Ir, 0.0 Å from site 3, 12 neighbours at 2.85–2.95 Å and the next at 3.84", "energy_from_the_grain_eV": -1.187, "k_mesh": [4, 4, 2], "energy_eV": -1045137.3403225403, "stress_GPa": [[3.0144, 0.0068, -0.1414], [0.0068, 3.6477, -0.355], [-0.1414, -0.355, -2.761]], "total_site_moment_bohr_magnetons": 0.0, "start_made_by": "relaxation in the learned potential PET-OMat", "start_angstrom": {"symbols": ["Ir", "Ir", "Ir", "Ir", "Ir", "Ir", "Ir", "Ir", "Ir", "Ir", "Ir", "Ir", "Ir", "Ir", "Ir", "Ir", "Ir", "Ir", "Ir", "Ir", "Ir", "Ir", "Ir", "Ir", "Ir", "Ir", "Ir", "Ir", "Ir", "Ir", "Ir", "Ir", "Ir", "Ir", "Ir", "Ir", "Ir", "Ir", "Ir", "Ir", "Ir", "Ir", "Ir", "Ir", "Ir", "Ir", "Ir", "Ir", "Ir", "Ir", "Ir", "Ir", "Ir", "Ir", "Ir", "Ir", "Ir", "Ir", "Ir", "Ir", "Ir", "Ir", "Ir", "Ir", "Ir", "Ir", "Ir", "Ir", "Ir", "Ir", "Ir", "Ir", "Ir", "Ir", "Ir", "Ir", "Ir", "Ir", "Ir", "Ir", "Ir", "Ir", "Ir", "Ir", "Ir", "Ir", "Ir", "In"], "cell": [[7.6886, 0.0, 0.0], [0.0, 8.596116, 0.0], [1.890114, -0.787977, 19.69206]], "positions": [[5.745428, 3.516612, 15.554555], [5.750344, 0.96384, 16.211735], [3.825319, 2.682864, 17.131233], [3.825161, 0.128748, 18.029449], [5.748687, 1.820431, 18.796357], [9.59018, -0.759966, 19.699907], [1.933799, 1.74088, 0.906362], [3.854415, 3.437262, 1.672744], [3.860147, 0.888904, 2.584665], [1.93171, 2.633764, 3.492725], [1.933676, 0.089485, 4.154764], [3.830437, 1.737838, 14.344238], [5.757917, 3.438023, 13.158603], [1.912631, 0.906747, 12.473397], [3.836257, 2.607387, 11.626075], [3.836404, 0.056443, 10.69847], [1.9143, 1.760154, 9.874318], [3.836458, 3.466368, 9.057934], [3.841245, 0.917423, 8.121842], [5.760556, 2.602161, 7.300305], [1.91468, 0.113385, 6.580165], [3.843382, 1.811764, 5.380146], [7.669321, 7.813247, 15.554977], [7.67115, 5.26145, 16.211986], [5.746205, 6.982399, 17.128997], [5.748354, 4.42787, 18.021158], [7.668754, 6.119883, 18.793094], [3.824137, 3.527133, 19.679116], [3.850521, 6.038798, 0.890353], [5.778181, 7.748141, 1.654826], [5.77695, 5.180216, 2.562817], [3.883937, 6.91647, 3.428434], [3.892391, 4.341021, 4.159545], [5.751832, 6.036868, 14.345281], [7.682967, 7.739231, 13.157365], [3.83544, 5.206545, 12.486977], [5.757245, 6.905406, 11.632525], [5.758524, 4.354988, 10.702479], [3.832297, 6.055259, 9.891781], [5.758791, 7.776548, 9.073234], [5.759928, 5.211861, 8.14075], [7.657404, 6.931561, 7.343883], [3.875502, 4.364446, 6.576652], [5.766678, 6.102695, 5.378598], [1.903793, 3.517832, 15.553999], [1.902968, 0.964351, 16.211486], [7.67016, 2.683959, 17.127467], [7.669391, 0.129797, 18.022056], [1.900754, 1.82045, 18.796226], [5.746683, -0.760027, 19.700118], [5.778162, 1.745935, 0.890043], [7.701443, 3.43737, 1.67203], [7.69453, 0.889298, 2.585014], [5.775818, 2.58619, 3.475246], [5.777659, 0.048413, 4.16626], [7.674566, 1.736534, 14.340513], [1.91313, 3.433414, 13.157853], [5.756601, 0.907563, 12.484408], [7.678447, 2.606953, 11.625859], [7.680028, 0.056374, 10.697618], [5.75845, 1.761837, 9.892093], [7.681853, 3.466547, 9.057238], [7.678919, 0.917714, 8.121117], [1.916139, 2.645869, 7.285528], [5.758642, 0.075552, 6.573534], [7.691699, 1.810263, 5.379423], [3.824236, 7.8169, 15.557037], [3.82637, 5.263276, 16.212943], [1.904924, 6.982325, 17.129696], [1.901788, 4.428461, 18.022501], [3.824994, 6.122695, 18.802917], [7.668181, 3.53827, 19.696613], [7.705253, 6.038835, 0.890071], [1.933363, 7.729949, 1.697662], [1.932572, 5.145285, 2.554421], [7.668695, 6.917031, 3.427937], [7.660926, 4.339756, 4.160163], [1.908793, 6.03716, 14.344281], [3.832323, 7.73894, 13.158478], [7.678158, 5.206618, 12.487026], [1.913334, 6.910995, 11.619486], [1.913831, 4.346048, 10.718436], [7.684601, 6.055607, 9.891714], [1.914525, 7.759467, 9.034614], [1.915316, 5.176551, 8.150637], [3.862486, 6.932235, 7.343495], [7.643208, 4.365412, 6.576899], [1.92351, 6.109384, 5.37879]]}, "relaxed_by_dft_angstrom": {"symbols": ["Ir", "Ir", "Ir", "Ir", "Ir", "Ir", "Ir", "Ir", "Ir", "Ir", "Ir", "Ir", "Ir", "Ir", "Ir", "Ir", "Ir", "Ir", "Ir", "Ir", "Ir", "Ir", "Ir", "Ir", "Ir", "Ir", "Ir", "Ir", "Ir", "Ir", "Ir", "Ir", "Ir", "Ir", "Ir", "Ir", "Ir", "Ir", "Ir", "Ir", "Ir", "Ir", "Ir", "Ir", "Ir", "Ir", "Ir", "Ir", "Ir", "Ir", "Ir", "Ir", "Ir", "Ir", "Ir", "Ir", "Ir", "Ir", "Ir", "Ir", "Ir", "Ir", "Ir", "Ir", "Ir", "Ir", "Ir", "Ir", "Ir", "Ir", "Ir", "Ir", "Ir", "Ir", "Ir", "Ir", "Ir", "Ir", "Ir", "Ir", "Ir", "Ir", "Ir", "Ir", "Ir", "Ir", "Ir", "In"], "cell": [[7.6886, 0.0, 0.0], [0.0, 8.596116, 0.0], [1.890114, -0.787977, 19.69206]], "positions": [[5.744169, 3.516018, 15.556327], [5.750695, 0.964311, 16.211585], [3.82309, 2.68425, 17.133335], [3.823506, 0.131406, 18.0289], [5.747177, 1.823301, 18.799026], [9.589409, -0.757696, 19.702903], [1.93193, 1.745997, 0.901184], [3.849004, 3.442473, 1.676792], [3.858896, 0.892856, 2.582111], [1.930018, 2.635957, 3.484598], [1.931716, 0.101752, 4.159164], [3.830886, 1.732546, 14.338736], [5.75951, 3.436044, 13.160644], [1.913492, 0.908039, 12.473898], [3.837571, 2.606529, 11.626116], [3.836779, 0.053204, 10.696511], [1.916102, 1.757753, 9.87944], [3.834798, 3.463275, 9.05494], [3.843085, 0.914575, 8.123155], [5.762126, 2.60387, 7.29992], [1.916668, 0.106738, 6.573395], [3.84316, 1.803613, 5.374483], [7.668694, 7.810382, 15.556623], [7.668159, 5.261517, 16.211272], [5.743254, 6.985972, 17.13344], [5.746925, 4.429377, 18.021037], [7.666997, 6.119493, 18.796255], [3.823004, 3.532817, 19.679801], [3.84733, 6.042093, 0.891285], [5.776364, 7.751754, 1.657189], [5.775361, 5.186221, 2.558748], [3.891803, 6.919197, 3.4271], [3.898151, 4.336808, 4.165987], [5.75337, 6.033251, 14.338794], [7.684164, 7.739744, 13.157338], [3.83685, 5.204638, 12.48606], [5.758754, 6.902666, 11.628731], [5.759867, 4.352431, 10.701783], [3.832155, 6.052616, 9.890407], [5.760168, 7.770503, 9.070596], [5.761604, 5.209307, 8.150947], [7.650455, 6.928007, 7.343488], [3.884131, 4.352955, 6.574049], [5.768404, 6.108763, 5.377008], [1.90164, 3.514783, 15.556282], [1.899744, 0.964157, 16.212026], [7.66891, 2.687137, 17.130962], [7.667681, 0.133152, 18.022511], [1.899101, 1.823502, 18.799769], [5.744598, -0.757619, 19.70337], [5.776485, 1.751837, 0.888412], [7.703271, 3.442579, 1.67721], [7.691583, 0.892445, 2.582774], [5.774467, 2.591666, 3.474664], [5.77544, 0.057895, 4.166047], [7.676643, 1.730595, 14.339292], [1.915489, 3.43598, 13.15822], [5.758467, 0.906158, 12.483442], [7.679927, 2.606506, 11.626378], [7.682718, 0.053409, 10.695034], [5.760017, 1.760653, 9.889962], [7.686113, 3.463349, 9.055496], [7.680513, 0.914944, 8.123365], [1.917738, 2.638977, 7.286202], [5.761305, 0.07778, 6.572497], [7.694203, 1.803645, 5.374018], [3.822819, 7.815807, 15.557554], [3.825894, 5.263856, 16.212404], [1.905117, 6.984476, 17.133482], [1.900044, 4.431036, 18.023865], [3.823886, 6.124875, 18.807756], [7.6669, 3.543254, 19.700188], [7.705699, 6.042136, 0.891025], [1.931677, 7.731485, 1.705324], [1.931499, 5.154204, 2.577069], [7.657696, 6.919109, 3.426995], [7.652495, 4.336005, 4.166428], [1.909228, 6.032081, 14.345454], [3.83482, 7.738398, 13.158808], [7.679439, 5.2046, 12.487775], [1.914468, 6.909754, 11.617776], [1.915507, 4.345088, 10.717178], [7.687997, 6.052645, 9.890827], [1.916293, 7.752655, 9.030234], [1.916576, 5.177244, 8.128609], [3.87371, 6.92822, 7.343781], [7.638796, 4.353222, 6.574333], [1.924502, 6.114936, 5.365863]]}}, {"cell": "Σ5(210) tilt boundary with one In", "site": "in place of one Ir, 0.3 Å from site 4, 11 neighbours at 2.72–3.03 Å and the next at 3.46", "energy_from_the_grain_eV": -0.776, "k_mesh": [4, 4, 2], "energy_eV": -1045136.9486520708, "stress_GPa": [[2.9792, 0.0188, -0.1367], [0.0188, 3.5858, -0.3299], [-0.1367, -0.3299, -1.9598]], "total_site_moment_bohr_magnetons": 0.0, "start_made_by": "relaxation in the learned potential PET-OMat", "start_angstrom": {"symbols": ["Ir", "Ir", "Ir", "Ir", "Ir", "Ir", "Ir", "Ir", "Ir", "Ir", "Ir", "Ir", "Ir", "Ir", "Ir", "Ir", "Ir", "Ir", "Ir", "Ir", "Ir", "Ir", "Ir", "Ir", "Ir", "Ir", "Ir", "Ir", "Ir", "Ir", "Ir", "Ir", "Ir", "Ir", "Ir", "Ir", "Ir", "Ir", "Ir", "Ir", "Ir", "Ir", "Ir", "Ir", "Ir", "In", "Ir", "Ir", "Ir", "Ir", "Ir", "Ir", "Ir", "Ir", "Ir", "Ir", "Ir", "Ir", "Ir", "Ir", "Ir", "Ir", "Ir", "Ir", "Ir", "Ir", "Ir", "Ir", "Ir", "Ir", "Ir", "Ir", "Ir", "Ir", "Ir", "Ir", "Ir", "Ir", "Ir", "Ir", "Ir", "Ir", "Ir", "Ir", "Ir", "Ir", "Ir", "Ir"], "cell": [[7.6886, 0.0, 0.0], [0.0, 8.596116, 0.0], [1.890114, -0.787977, 19.69206]], "positions": [[5.748799, 3.463148, 15.566825], [5.748157, 0.926283, 16.225618], [3.822239, 2.669393, 17.160576], [3.832121, 0.078673, 18.049978], [5.748304, 1.780645, 18.813257], [9.59145, -0.798409, 19.70519], [1.934355, 1.702267, 0.924119], [3.856893, 3.393894, 1.695283], [3.856087, 0.84745, 2.60788], [1.93461, 2.564371, 3.522991], [1.932882, 0.005782, 4.172321], [3.942872, 1.790521, 14.263236], [5.75575, 3.51737, 13.137101], [1.911537, 0.952595, 12.45759], [3.831748, 2.66201, 11.599678], [3.829564, 0.105643, 10.676755], [1.913016, 1.813508, 9.853312], [3.838087, 3.517506, 9.029213], [3.836739, 0.957729, 8.107904], [5.760044, 2.658391, 7.257809], [1.912301, 0.131741, 6.572013], [3.842975, 1.815754, 5.406147], [7.580034, 7.715635, 15.561418], [7.653157, 5.221133, 16.235338], [5.74897, 6.952074, 17.211348], [5.74847, 4.384975, 18.041626], [7.677395, 6.066819, 18.826598], [3.822463, 3.492575, 19.72645], [3.857292, 5.995418, 0.930337], [5.774038, 7.695284, 1.692776], [5.775291, 5.142052, 2.603044], [3.854912, 6.862535, 3.519179], [3.857405, 4.301395, 4.174905], [5.75219, 6.00033, 14.325581], [7.681673, 7.810392, 13.156997], [3.828207, 5.261371, 12.462656], [5.756242, 6.957476, 11.607918], [5.756591, 4.40705, 10.680882], [3.834905, 6.109168, 9.866122], [5.757603, 7.814096, 9.033144], [5.759104, 5.256611, 8.110812], [7.681834, 6.954196, 7.262556], [3.833249, 4.434401, 6.572856], [5.765743, 6.114438, 5.402579], [1.903844, 3.589729, 15.552345], [1.907012, 0.890136, 15.927676], [7.674407, 2.668535, 17.160541], [7.663195, 0.078142, 18.050874], [1.90371, 1.776731, 18.822925], [5.747205, -0.796948, 19.738611], [5.780382, 1.702581, 0.924295], [7.701018, 3.39585, 1.711674], [7.700631, 0.841023, 2.592525], [5.775657, 2.564534, 3.523094], [5.782146, 0.006466, 4.17237], [7.563945, 1.791174, 14.26513], [1.911936, 3.471623, 13.15902], [5.75565, 0.944127, 12.420011], [7.680489, 2.661917, 11.599978], [7.684366, 0.105813, 10.676934], [5.75695, 1.809069, 9.851873], [7.676985, 3.516656, 9.030907], [7.680491, 0.957654, 8.108639], [1.914426, 2.657746, 7.262618], [5.757329, 0.130512, 6.572092], [7.687913, 1.814185, 5.401669], [3.918436, 7.712589, 15.561389], [3.846007, 5.219925, 16.235399], [1.904401, 6.915476, 17.136544], [1.903406, 4.363206, 18.061643], [3.819024, 6.066821, 18.826171], [7.672185, 3.492731, 19.726629], [7.701611, 5.998892, 0.942768], [1.939829, 7.695252, 1.692624], [1.937203, 5.14177, 2.602572], [7.699414, 6.86483, 3.51813], [7.702181, 4.304298, 4.170258], [1.907319, 6.072406, 14.353215], [3.830703, 7.810497, 13.156777], [7.682799, 5.261518, 12.462407], [1.911896, 6.96525, 11.607787], [1.912876, 4.403871, 10.691414], [7.679348, 6.108999, 9.866091], [1.91331, 7.810763, 9.028849], [1.91384, 5.251776, 8.120606], [3.836856, 6.954757, 7.262793], [7.680733, 4.433416, 6.570912], [1.920439, 6.113948, 5.405065]]}, "relaxed_by_dft_angstrom": {"symbols": ["Ir", "Ir", "Ir", "Ir", "Ir", "Ir", "Ir", "Ir", "Ir", "Ir", "Ir", "Ir", "Ir", "Ir", "Ir", "Ir", "Ir", "Ir", "Ir", "Ir", "Ir", "Ir", "Ir", "Ir", "Ir", "Ir", "Ir", "Ir", "Ir", "Ir", "Ir", "Ir", "Ir", "Ir", "Ir", "Ir", "Ir", "Ir", "Ir", "Ir", "Ir", "Ir", "Ir", "Ir", "Ir", "In", "Ir", "Ir", "Ir", "Ir", "Ir", "Ir", "Ir", "Ir", "Ir", "Ir", "Ir", "Ir", "Ir", "Ir", "Ir", "Ir", "Ir", "Ir", "Ir", "Ir", "Ir", "Ir", "Ir", "Ir", "Ir", "Ir", "Ir", "Ir", "Ir", "Ir", "Ir", "Ir", "Ir", "Ir", "Ir", "Ir", "Ir", "Ir", "Ir", "Ir", "Ir", "Ir"], "cell": [[7.6886, 0.0, 0.0], [0.0, 8.596116, 0.0], [1.890114, -0.787977, 19.69206]], "positions": [[5.748131, 3.457773, 15.5706], [5.748297, 0.9208, 16.226436], [3.821314, 2.652004, 17.153232], [3.830563, 0.073016, 18.04796], [5.746307, 1.777776, 18.818916], [9.590524, -0.803708, 19.706064], [1.930294, 1.6976, 0.918575], [3.855282, 3.385808, 1.691263], [3.854109, 0.845044, 2.605468], [1.932954, 2.560491, 3.522246], [1.933064, -0.002322, 4.173636], [3.956351, 1.787625, 14.271636], [5.757373, 3.521114, 13.133768], [1.912844, 0.966109, 12.454502], [3.834737, 2.668981, 11.601087], [3.832216, 0.111533, 10.67563], [1.915322, 1.821333, 9.854765], [3.839253, 3.523795, 9.028686], [3.838887, 0.965781, 8.104388], [5.760868, 2.664416, 7.259147], [1.91287, 0.142038, 6.572355], [3.845886, 1.81654, 5.406401], [7.574901, 7.70246, 15.562434], [7.656844, 5.214529, 16.227758], [5.747676, 6.940826, 17.211313], [5.746957, 4.385518, 18.037992], [7.675999, 6.0564, 18.825395], [3.823305, 3.487257, 19.726195], [3.855621, 5.9877, 0.932924], [5.772984, 7.690709, 1.689986], [5.774716, 5.138798, 2.604255], [3.853404, 6.857188, 3.522691], [3.855976, 4.295571, 4.176544], [5.752645, 5.992486, 14.342088], [7.69174, 7.815483, 13.155969], [3.826494, 5.265363, 12.46652], [5.757478, 6.964478, 11.612793], [5.758421, 4.417562, 10.680075], [3.837414, 6.116354, 9.866714], [5.758783, 7.820035, 9.030728], [5.760603, 5.263905, 8.109752], [7.684491, 6.960581, 7.263751], [3.836667, 4.439076, 6.573424], [5.766537, 6.118701, 5.40442], [1.901896, 3.592145, 15.553101], [1.906832, 0.895215, 15.910293], [7.673556, 2.651295, 17.153225], [7.66254, 0.073057, 18.048751], [1.902237, 1.765818, 18.817086], [5.745574, -0.805285, 19.737924], [5.780736, 1.696987, 0.918356], [7.69916, 3.392974, 1.715545], [7.699274, 0.836796, 2.591947], [5.773584, 2.561464, 3.522668], [5.778726, 0.001, 4.173359], [7.55139, 1.788668, 14.275641], [1.913457, 3.486206, 13.161334], [5.756881, 0.951654, 12.428584], [7.679954, 2.668663, 11.600671], [7.684818, 0.11206, 10.676267], [5.757788, 1.814977, 9.855408], [7.679068, 3.52209, 9.030938], [7.681486, 0.966543, 8.108223], [1.916418, 2.66353, 7.264629], [5.761447, 0.136472, 6.573443], [7.687129, 1.819317, 5.409089], [3.921787, 7.700246, 15.562387], [3.838843, 5.213418, 16.226715], [1.903206, 6.916669, 17.142298], [1.902497, 4.352351, 18.061045], [3.817615, 6.056427, 18.825166], [7.668584, 3.486915, 19.726366], [7.699877, 5.991307, 0.941254], [1.9375, 7.690955, 1.690077], [1.93436, 5.138545, 2.604516], [7.696868, 6.859078, 3.518146], [7.700684, 4.2962, 4.173805], [1.908631, 6.092984, 14.351182], [3.824224, 7.815158, 13.155462], [7.687565, 5.265745, 12.466936], [1.913182, 6.974738, 11.600307], [1.914422, 4.410654, 10.688407], [7.679775, 6.116087, 9.867699], [1.915006, 7.815253, 9.028391], [1.915206, 5.260089, 8.116108], [3.837033, 6.95902, 7.263281], [7.681279, 4.441354, 6.57238], [1.921607, 6.116565, 5.406871]]}}, {"cell": "Σ5(210) tilt boundary with one In", "site": "in place of one Ir, 0.3 Å from site 5, 11 neighbours at 2.71–3.08 Å and the next at 3.42", "energy_from_the_grain_eV": -0.66, "k_mesh": [4, 4, 2], "energy_eV": -1045136.8334122408, "stress_GPa": [[3.098, 0.001, -0.1423], [0.001, 3.6045, -0.4689], [-0.1423, -0.4689, -1.8919]], "total_site_moment_bohr_magnetons": 0.0, "start_made_by": "relaxation in the learned potential PET-OMat", "start_angstrom": {"symbols": ["Ir", "Ir", "Ir", "Ir", "Ir", "Ir", "Ir", "Ir", "Ir", "Ir", "Ir", "Ir", "Ir", "Ir", "Ir", "Ir", "Ir", "Ir", "Ir", "Ir", "Ir", "Ir", "Ir", "Ir", "Ir", "Ir", "Ir", "Ir", "Ir", "Ir", "Ir", "Ir", "Ir", "Ir", "Ir", "Ir", "Ir", "Ir", "Ir", "Ir", "Ir", "Ir", "Ir", "Ir", "Ir", "Ir", "Ir", "Ir", "Ir", "Ir", "Ir", "Ir", "Ir", "Ir", "Ir", "Ir", "Ir", "Ir", "Ir", "Ir", "Ir", "Ir", "Ir", "In", "Ir", "Ir", "Ir", "Ir", "Ir", "Ir", "Ir", "Ir", "Ir", "Ir", "Ir", "Ir", "Ir", "Ir", "Ir", "Ir", "Ir", "Ir", "Ir", "Ir", "Ir", "Ir", "Ir", "Ir"], "cell": [[7.6886, 0.0, 0.0], [0.0, 8.596116, 0.0], [1.890114, -0.787977, 19.69206]], "positions": [[5.746065, 3.477674, 15.565117], [5.748412, 0.932636, 16.221657], [3.824463, 2.648259, 17.134759], [3.824262, 0.088789, 18.035049], [5.745993, 1.78284, 18.807372], [9.587596, -0.801861, 19.706394], [1.932834, 1.697114, 0.905958], [3.849649, 3.396035, 1.679166], [3.852196, 0.842244, 2.58498], [1.93123, 2.565631, 3.506618], [1.933117, 0.023505, 4.169568], [3.827438, 1.742192, 14.370599], [5.758239, 3.483124, 13.166671], [1.913693, 0.956916, 12.497425], [3.833957, 2.660011, 11.614425], [3.833759, 0.116712, 10.702535], [1.914313, 1.80918, 9.885767], [3.843692, 3.524896, 9.050489], [3.826786, 0.948869, 8.130603], [5.760442, 2.65989, 7.275705], [1.914313, 0.011169, 6.566113], [3.950287, 1.742923, 5.292532], [7.666825, 7.773076, 15.564236], [7.670555, 5.229863, 16.218829], [5.747194, 6.943624, 17.135891], [5.746667, 4.388447, 18.035205], [7.668622, 6.07958, 18.80959], [3.823266, 3.499938, 19.704706], [3.85478, 5.998397, 0.917271], [5.777179, 7.691329, 1.68446], [5.776543, 5.140138, 2.5895], [3.849933, 6.851843, 3.507797], [3.852515, 4.285395, 4.173457], [5.751088, 6.040186, 14.366068], [7.679018, 7.795305, 13.165303], [3.843301, 5.25125, 12.467201], [5.758184, 6.964903, 11.625559], [5.758891, 4.411105, 10.717257], [3.832031, 6.122058, 9.884382], [5.7601, 7.817232, 9.047409], [5.761446, 5.257185, 8.184519], [7.66559, 6.966468, 7.290527], [3.923238, 4.494689, 6.573707], [5.766534, 6.153108, 5.383539], [1.901597, 3.475603, 15.559619], [1.903264, 0.932119, 16.224593], [7.669433, 2.649338, 17.135728], [7.66849, 0.088839, 18.032682], [1.901802, 1.782789, 18.807381], [5.747383, -0.801951, 19.706015], [5.777227, 1.701278, 0.904242], [7.704449, 3.395789, 1.679391], [7.700189, 0.841767, 2.585819], [5.775974, 2.57805, 3.464472], [5.775708, -0.014706, 4.154278], [7.675334, 1.741802, 14.369571], [1.914705, 3.500866, 13.156594], [5.757467, 0.954491, 12.469269], [7.682616, 2.659732, 11.615615], [7.684698, 0.116752, 10.702916], [5.759494, 1.813052, 9.86817], [7.674061, 3.525276, 9.052279], [7.694853, 0.95023, 8.130577], [1.921664, 2.705835, 6.929257], [5.760703, 0.141595, 6.583802], [7.587003, 1.741216, 5.298789], [3.825222, 7.772815, 15.56595], [3.825476, 5.230396, 16.221982], [1.902449, 6.943778, 17.134434], [1.901871, 4.387703, 18.032337], [3.823609, 6.08198, 18.815558], [7.667519, 3.497981, 19.708499], [7.699776, 5.997944, 0.916404], [1.932492, 7.690998, 1.691605], [1.932088, 5.132882, 2.5911], [7.700381, 6.850984, 3.507856], [7.70202, 4.284736, 4.173905], [1.907419, 6.041034, 14.360737], [3.83823, 7.795979, 13.165764], [7.671956, 5.250878, 12.467605], [1.914143, 6.954869, 11.641005], [1.914766, 4.403413, 10.678599], [7.686825, 6.122154, 9.884914], [1.914722, 7.835428, 9.062276], [1.916477, 5.282256, 8.115447], [3.856807, 6.968428, 7.290779], [7.599085, 4.490722, 6.57289], [1.923156, 6.084941, 5.389119]]}, "relaxed_by_dft_angstrom": {"symbols": ["Ir", "Ir", "Ir", "Ir", "Ir", "Ir", "Ir", "Ir", "Ir", "Ir", "Ir", "Ir", "Ir", "Ir", "Ir", "Ir", "Ir", "Ir", "Ir", "Ir", "Ir", "Ir", "Ir", "Ir", "Ir", "Ir", "Ir", "Ir", "Ir", "Ir", "Ir", "Ir", "Ir", "Ir", "Ir", "Ir", "Ir", "Ir", "Ir", "Ir", "Ir", "Ir", "Ir", "Ir", "Ir", "Ir", "Ir", "Ir", "Ir", "Ir", "Ir", "Ir", "Ir", "Ir", "Ir", "Ir", "Ir", "Ir", "Ir", "Ir", "Ir", "Ir", "Ir", "In", "Ir", "Ir", "Ir", "Ir", "Ir", "Ir", "Ir", "Ir", "Ir", "Ir", "Ir", "Ir", "Ir", "Ir", "Ir", "Ir", "Ir", "Ir", "Ir", "Ir", "Ir", "Ir", "Ir", "Ir"], "cell": [[7.6886, 0.0, 0.0], [0.0, 8.596116, 0.0], [1.890114, -0.787977, 19.69206]], "positions": [[5.745095, 3.479421, 15.565957], [5.748118, 0.933627, 16.219854], [3.824624, 2.648349, 17.134404], [3.822275, 0.089487, 18.037363], [5.743808, 1.783474, 18.808013], [9.58708, -0.798139, 19.706435], [1.931514, 1.702184, 0.909707], [3.850155, 3.403727, 1.681269], [3.851778, 0.846104, 2.586917], [1.929608, 2.564016, 3.506247], [1.931384, 0.026054, 4.172525], [3.827077, 1.742501, 14.374767], [5.76028, 3.479691, 13.16448], [1.914077, 0.951485, 12.502689], [3.829476, 2.655846, 11.611106], [3.835116, 0.114925, 10.701677], [1.916535, 1.808294, 9.879112], [3.848825, 3.517779, 9.05067], [3.829288, 0.953389, 8.121769], [5.762862, 2.653993, 7.275517], [1.916214, -0.005926, 6.568719], [3.95848, 1.746328, 5.292021], [7.665104, 7.773135, 15.565128], [7.669134, 5.229771, 16.220832], [5.745187, 6.945643, 17.136316], [5.74414, 4.390017, 18.038387], [7.666939, 6.082088, 18.809968], [3.822007, 3.502356, 19.707517], [3.854599, 6.002718, 0.917969], [5.775714, 7.694838, 1.685888], [5.774787, 5.145468, 2.598334], [3.846417, 6.861117, 3.512008], [3.843963, 4.297793, 4.172604], [5.751284, 6.035574, 14.372649], [7.67907, 7.790535, 13.166599], [3.844263, 5.246726, 12.461585], [5.759844, 6.960026, 11.626742], [5.760365, 4.410394, 10.713971], [3.83337, 6.121536, 9.87999], [5.761421, 7.804492, 9.048452], [5.763046, 5.260045, 8.179934], [7.671399, 6.960449, 7.28256], [3.924263, 4.484982, 6.574054], [5.767935, 6.162316, 5.38459], [1.900257, 3.476066, 15.563969], [1.900667, 0.932739, 16.222905], [7.666597, 2.651142, 17.136427], [7.667639, 0.090368, 18.03472], [1.900908, 1.784936, 18.808198], [5.745598, -0.798464, 19.705992], [5.775443, 1.707659, 0.906609], [7.700662, 3.40285, 1.681096], [7.697747, 0.845446, 2.58733], [5.774119, 2.582657, 3.475716], [5.774306, 0.005411, 4.152403], [7.676618, 1.742543, 14.372271], [1.916799, 3.496492, 13.159679], [5.759285, 0.956369, 12.459861], [7.689785, 2.656525, 11.611139], [7.686057, 0.115367, 10.701513], [5.760682, 1.805191, 9.872506], [7.672929, 3.517605, 9.050921], [7.695856, 0.955177, 8.120844], [1.922271, 2.690414, 6.92808], [5.76291, 0.124014, 6.588193], [7.580514, 1.745506, 5.297724], [3.824383, 7.776567, 15.566464], [3.823964, 5.23037, 16.223465], [1.901527, 6.94479, 17.132623], [1.901312, 4.390048, 18.035586], [3.822185, 6.084382, 18.815189], [7.66642, 3.502042, 19.707262], [7.696642, 6.001987, 0.917278], [1.930724, 7.697873, 1.692795], [1.930498, 5.136053, 2.587684], [7.701022, 6.861198, 3.511555], [7.706702, 4.297955, 4.173055], [1.908103, 6.041981, 14.367775], [3.842256, 7.78963, 13.166357], [7.673635, 5.246994, 12.462407], [1.915184, 6.954812, 11.635745], [1.916305, 4.402409, 10.679072], [7.688655, 6.121314, 9.880706], [1.917055, 7.837049, 9.06402], [1.918222, 5.276371, 8.118516], [3.853534, 6.961267, 7.280743], [7.602138, 4.482621, 6.573865], [1.924805, 6.063573, 5.378188]]}}, {"cell": "clean Σ9(221) tilt boundary", "k_mesh": [4, 4, 2], "energy_eV": -1147066.0286513057, "stress_GPa": [[1.8334, -0.0, -0.0], [-0.0, 0.2645, -0.0], [-0.0, -0.0, -0.5815]], "total_site_moment_bohr_magnetons": 0.0, "start_made_by": "relaxation in the learned potential PET-OMat", "start_angstrom": {"symbols": ["Ir", "Ir", "Ir", "Ir", "Ir", "Ir", "Ir", "Ir", "Ir", "Ir", "Ir", "Ir", "Ir", "Ir", "Ir", "Ir", "Ir", "Ir", "Ir", "Ir", "Ir", "Ir", "Ir", "Ir", "Ir", "Ir", "Ir", "Ir", "Ir", "Ir", "Ir", "Ir", "Ir", "Ir", "Ir", "Ir", "Ir", "Ir", "Ir", "Ir", "Ir", "Ir", "Ir", "Ir", "Ir", "Ir", "Ir", "Ir", "Ir", "Ir", "Ir", "Ir", "Ir", "Ir", "Ir", "Ir", "Ir", "Ir", "Ir", "Ir", "Ir", "Ir", "Ir", "Ir", "Ir", "Ir", "Ir", "Ir", "Ir", "Ir", "Ir", "Ir", "Ir", "Ir", "Ir", "Ir", "Ir", "Ir", "Ir", "Ir", "Ir", "Ir", "Ir", "Ir", "Ir", "Ir", "Ir", "Ir", "Ir", "Ir", "Ir", "Ir", "Ir", "Ir", "Ir", "Ir"], "cell": [[8.154992, 0.0, -0.0], [-0.0, 8.154992, -0.0], [0.0, 0.0, 21.099792]], "positions": [[0.678684, 7.547526, 16.382604], [2.037849, 1.568102, 17.001145], [0.678684, 3.905621, 17.550378], [2.037849, 6.122814, 18.220064], [0.678684, 0.233562, 18.90288], [2.037849, 2.520916, 19.515899], [0.678684, 4.768518, 20.141892], [2.037849, 7.015633, 20.797578], [0.678684, 1.164961, 0.329285], [2.037849, 3.412075, 0.98497], [0.678684, 5.659678, 1.610963], [2.037849, 7.947032, 2.223982], [0.678684, 2.05778, 2.906798], [2.037849, 4.274973, 3.576485], [0.678684, 6.612492, 4.125717], [2.037849, 0.633068, 4.744258], [2.037849, 3.47003, 15.294155], [0.678684, 5.645598, 14.675613], [2.037849, 7.983117, 14.126381], [0.678684, 2.045318, 13.456694], [2.037849, 4.311058, 12.773879], [0.678684, 6.598411, 12.160859], [2.037849, 0.691023, 11.534866], [0.678684, 2.938137, 10.879181], [2.037849, 5.242457, 10.247682], [0.678684, 7.489571, 9.591996], [2.037849, 1.582182, 8.966003], [0.678684, 3.869536, 8.352984], [2.037849, 6.135276, 7.670168], [0.678684, 0.197477, 7.000481], [2.037849, 2.534996, 6.451249], [0.678684, 4.710563, 5.832708], [3.397014, 7.547526, 16.382604], [4.75618, 1.568102, 17.001145], [3.397014, 3.905621, 17.550378], [4.75618, 6.122814, 18.220064], [3.397014, 0.233562, 18.90288], [4.75618, 2.520916, 19.515899], [3.397014, 4.768518, 20.141892], [4.75618, 7.015633, 20.797578], [3.397014, 1.164961, 0.329285], [4.75618, 3.412075, 0.98497], [3.397014, 5.659678, 1.610963], [4.75618, 7.947032, 2.223982], [3.397014, 2.05778, 2.906798], [4.75618, 4.274973, 3.576485], [3.397014, 6.612492, 4.125717], [4.75618, 0.633068, 4.744258], [4.75618, 3.47003, 15.294155], [3.397014, 5.645598, 14.675613], [4.75618, 7.983117, 14.126381], [3.397014, 2.045318, 13.456694], [4.75618, 4.311058, 12.773879], [3.397014, 6.598411, 12.160859], [4.75618, 0.691023, 11.534866], [3.397014, 2.938137, 10.879181], [4.75618, 5.242457, 10.247682], [3.397014, 7.489571, 9.591996], [4.75618, 1.582182, 8.966003], [3.397014, 3.869536, 8.352984], [4.75618, 6.135276, 7.670168], [3.397014, 0.197477, 7.000481], [4.75618, 2.534996, 6.451249], [3.397014, 4.710563, 5.832708], [6.115345, 7.547526, 16.382604], [7.47451, 1.568102, 17.001145], [6.115345, 3.905621, 17.550378], [7.47451, 6.122814, 18.220064], [6.115345, 0.233562, 18.90288], [7.47451, 2.520916, 19.515899], [6.115345, 4.768518, 20.141892], [7.47451, 7.015633, 20.797578], [6.115345, 1.164961, 0.329285], [7.47451, 3.412075, 0.98497], [6.115345, 5.659678, 1.610963], [7.47451, 7.947032, 2.223982], [6.115345, 2.05778, 2.906798], [7.47451, 4.274973, 3.576485], [6.115345, 6.612492, 4.125717], [7.47451, 0.633068, 4.744258], [7.47451, 3.47003, 15.294155], [6.115345, 5.645598, 14.675613], [7.47451, 7.983117, 14.126381], [6.115345, 2.045318, 13.456694], [7.47451, 4.311058, 12.773879], [6.115345, 6.598411, 12.160859], [7.47451, 0.691023, 11.534866], [6.115345, 2.938137, 10.879181], [7.47451, 5.242457, 10.247682], [6.115345, 7.489571, 9.591996], [7.47451, 1.582182, 8.966003], [6.115345, 3.869536, 8.352984], [7.47451, 6.135276, 7.670168], [6.115345, 0.197477, 7.000481], [7.47451, 2.534996, 6.451249], [6.115345, 4.710563, 5.832708]]}, "relaxed_by_dft_angstrom": {"symbols": ["Ir", "Ir", "Ir", "Ir", "Ir", "Ir", "Ir", "Ir", "Ir", "Ir", "Ir", "Ir", "Ir", "Ir", "Ir", "Ir", "Ir", "Ir", "Ir", "Ir", "Ir", "Ir", "Ir", "Ir", "Ir", "Ir", "Ir", "Ir", "Ir", "Ir", "Ir", "Ir", "Ir", "Ir", "Ir", "Ir", "Ir", "Ir", "Ir", "Ir", "Ir", "Ir", "Ir", "Ir", "Ir", "Ir", "Ir", "Ir", "Ir", "Ir", "Ir", "Ir", "Ir", "Ir", "Ir", "Ir", "Ir", "Ir", "Ir", "Ir", "Ir", "Ir", "Ir", "Ir", "Ir", "Ir", "Ir", "Ir", "Ir", "Ir", "Ir", "Ir", "Ir", "Ir", "Ir", "Ir", "Ir", "Ir", "Ir", "Ir", "Ir", "Ir", "Ir", "Ir", "Ir", "Ir", "Ir", "Ir", "Ir", "Ir", "Ir", "Ir", "Ir", "Ir", "Ir", "Ir"], "cell": [[8.154992, 0.0, 0.0], [0.0, 8.154992, 0.0], [0.0, 0.0, 21.099792]], "positions": [[0.678684, 7.545888, 16.38492], [2.037849, 1.570684, 17.001406], [0.678684, 3.912919, 17.555837], [2.037849, 6.133328, 18.237597], [0.678684, 0.245421, 18.905398], [2.037849, 2.519576, 19.513213], [0.678684, 4.77002, 20.144828], [2.037849, 7.016906, 20.796733], [0.678684, 1.163688, 0.330129], [2.037849, 3.410573, 0.982035], [0.678684, 5.661018, 1.613649], [2.037849, 7.935173, 2.221464], [0.678684, 2.047265, 2.889265], [2.037849, 4.267675, 3.571025], [0.678684, 6.609909, 4.125457], [2.037849, 0.634706, 4.741943], [2.037849, 3.468392, 15.291839], [0.678684, 5.64818, 14.675353], [2.037849, 7.990415, 14.120921], [0.678684, 2.055832, 13.439161], [2.037849, 4.322917, 12.77136], [0.678684, 6.597072, 12.163545], [2.037849, 0.692524, 11.531931], [0.678684, 2.93941, 10.880025], [2.037849, 5.241184, 10.246837], [0.678684, 7.488069, 9.594932], [2.037849, 1.583522, 8.963317], [0.678684, 3.857677, 8.355502], [2.037849, 6.124761, 7.687701], [0.678684, 0.190179, 7.005941], [2.037849, 2.532413, 6.45151], [0.678684, 4.712202, 5.835024], [3.397014, 7.545888, 16.38492], [4.75618, 1.570684, 17.001406], [3.397014, 3.912919, 17.555837], [4.75618, 6.133328, 18.237597], [3.397014, 0.245421, 18.905398], [4.75618, 2.519576, 19.513213], [3.397014, 4.77002, 20.144828], [4.75618, 7.016906, 20.796733], [3.397014, 1.163688, 0.330129], [4.75618, 3.410573, 0.982035], [3.397014, 5.661018, 1.613649], [4.75618, 7.935173, 2.221464], [3.397014, 2.047265, 2.889265], [4.75618, 4.267675, 3.571025], [3.397014, 6.609909, 4.125457], [4.75618, 0.634706, 4.741943], [4.75618, 3.468392, 15.291839], [3.397014, 5.64818, 14.675353], [4.75618, 7.990415, 14.120921], [3.397014, 2.055832, 13.439161], [4.75618, 4.322917, 12.77136], [3.397014, 6.597072, 12.163545], [4.75618, 0.692524, 11.531931], [3.397014, 2.93941, 10.880025], [4.75618, 5.241184, 10.246837], [3.397014, 7.488069, 9.594932], [4.75618, 1.583522, 8.963317], [3.397014, 3.857677, 8.355502], [4.75618, 6.124761, 7.687701], [3.397014, 0.190179, 7.005941], [4.75618, 2.532413, 6.45151], [3.397014, 4.712202, 5.835024], [6.115345, 7.545888, 16.38492], [7.47451, 1.570684, 17.001406], [6.115345, 3.912919, 17.555837], [7.47451, 6.133328, 18.237597], [6.115345, 0.245421, 18.905398], [7.47451, 2.519576, 19.513213], [6.115345, 4.77002, 20.144828], [7.47451, 7.016906, 20.796733], [6.115345, 1.163688, 0.330129], [7.47451, 3.410573, 0.982035], [6.115345, 5.661018, 1.613649], [7.47451, 7.935173, 2.221464], [6.115345, 2.047265, 2.889265], [7.47451, 4.267675, 3.571025], [6.115345, 6.609909, 4.125457], [7.47451, 0.634706, 4.741943], [7.47451, 3.468392, 15.291839], [6.115345, 5.64818, 14.675353], [7.47451, 7.990415, 14.120921], [6.115345, 2.055832, 13.439161], [7.47451, 4.322917, 12.77136], [6.115345, 6.597072, 12.163545], [7.47451, 0.692524, 11.531931], [6.115345, 2.93941, 10.880025], [7.47451, 5.241184, 10.246837], [6.115345, 7.488069, 9.594932], [7.47451, 1.583522, 8.963317], [6.115345, 3.857677, 8.355502], [7.47451, 6.124761, 7.687701], [6.115345, 0.190179, 7.005941], [7.47451, 2.532413, 6.45151], [6.115345, 4.712202, 5.835024]]}}, {"cell": "Σ9(221) tilt boundary with one In", "site": "in place of one Ir, 0.2 Å from site 2, with like sites only 2.72 Å apart, 11 neighbours at 2.58–3.13 Å and the next at 3.63", "energy_from_the_grain_eV": -0.47, "k_mesh": [4, 4, 2], "energy_eV": -1140729.1670146815, "stress_GPa": [[0.9356, -0.0, -0.0], [-0.0, -1.1092, -0.5354], [-0.0, -0.5354, -1.835]], "total_site_moment_bohr_magnetons": 0.0, "start_made_by": "relaxation in the learned potential PET-OMat", "start_angstrom": {"symbols": ["Ir", "Ir", "Ir", "Ir", "Ir", "Ir", "Ir", "Ir", "Ir", "Ir", "Ir", "Ir", "Ir", "Ir", "Ir", "Ir", "Ir", "Ir", "Ir", "Ir", "Ir", "Ir", "Ir", "Ir", "Ir", "Ir", "Ir", "Ir", "Ir", "Ir", "Ir", "Ir", "Ir", "Ir", "Ir", "Ir", "Ir", "Ir", "Ir", "Ir", "Ir", "Ir", "Ir", "Ir", "Ir", "Ir", "Ir", "Ir", "Ir", "Ir", "Ir", "Ir", "Ir", "Ir", "Ir", "Ir", "Ir", "Ir", "Ir", "Ir", "Ir", "Ir", "Ir", "Ir", "Ir", "Ir", "Ir", "Ir", "Ir", "Ir", "Ir", "Ir", "Ir", "Ir", "Ir", "Ir", "Ir", "Ir", "Ir", "Ir", "Ir", "In", "Ir", "Ir", "Ir", "Ir", "Ir", "Ir", "Ir", "Ir", "Ir", "Ir", "Ir", "Ir", "Ir", "Ir"], "cell": [[8.154992, 0.0, 0.0], [0.0, 8.154992, 0.0], [0.0, 0.0, 21.099792]], "positions": [[0.673858, 7.594026, 16.3812], [2.038793, 1.600121, 17.04114], [0.679153, 3.965983, 17.530941], [2.038793, 6.171551, 18.243935], [0.684442, 0.266639, 18.930377], [2.038793, 2.559696, 19.525703], [0.675931, 4.808356, 20.14607], [2.038793, 7.041125, 20.813321], [0.682489, 1.193925, 0.344937], [2.038793, 3.444656, 0.986054], [0.679373, 5.688006, 1.625478], [2.038793, 7.957575, 2.232101], [0.680853, 2.07375, 2.896837], [2.038793, 4.292048, 3.570178], [0.67955, 6.627297, 4.142649], [2.038793, 0.653794, 4.740402], [2.038793, 3.424145, 15.275219], [0.71475, 5.624033, 14.682847], [2.038793, 7.94598, 14.104862], [0.683271, 2.028373, 13.410058], [2.038793, 4.275449, 12.761711], [0.671609, 6.566605, 12.170086], [2.038793, 0.654235, 11.514031], [0.680138, 2.913105, 10.859358], [2.038793, 5.22, 10.244101], [0.67831, 7.465417, 9.584431], [2.038793, 1.572028, 8.97031], [0.678805, 3.844685, 8.347597], [2.038793, 6.10923, 7.685703], [0.68251, 0.169147, 6.994239], [2.038793, 2.521305, 6.459348], [0.681157, 4.698944, 5.830832], [3.403729, 7.594026, 16.3812], [4.735841, 1.621843, 17.092323], [3.398433, 3.965983, 17.530941], [4.76375, 6.17477, 18.231812], [3.393144, 0.266639, 18.930377], [4.752405, 2.559695, 19.546574], [3.401655, 4.808356, 20.14607], [4.757537, 7.04363, 20.81164], [3.395097, 1.193925, 0.344937], [4.755819, 3.443663, 0.995754], [3.398214, 5.688006, 1.625478], [4.757049, 7.958923, 2.230675], [3.396734, 2.07375, 2.896837], [4.756979, 4.291702, 3.575236], [3.398037, 6.627297, 4.142649], [4.758045, 0.653203, 4.741392], [4.721544, 3.345364, 15.274403], [3.362836, 5.624033, 14.682847], [4.733473, 7.982269, 14.102902], [3.394316, 2.028373, 13.410058], [4.750002, 4.298339, 12.742265], [3.405977, 6.566605, 12.170086], [4.757443, 0.661595, 11.518588], [3.397449, 2.913105, 10.859358], [4.759331, 5.225918, 10.240571], [3.399276, 7.465417, 9.584431], [4.757369, 1.565249, 8.951012], [3.398781, 3.844685, 8.347597], [4.755174, 6.105743, 7.682397], [3.395077, 0.169147, 6.994239], [4.7574, 2.526302, 6.454215], [3.396429, 4.698944, 5.830832], [6.116289, 7.717173, 16.393844], [7.496737, 1.621843, 17.092323], [6.116289, 3.927235, 17.57183], [7.468828, 6.17477, 18.231812], [6.116289, 0.280834, 18.944886], [7.480173, 2.559695, 19.546574], [6.116289, 4.807332, 20.15135], [7.475042, 7.04363, 20.81164], [6.116289, 1.197027, 0.351305], [7.47676, 3.443663, 0.995754], [6.116289, 5.687978, 1.625196], [7.475529, 7.958923, 2.230675], [6.116289, 2.073719, 2.900504], [7.475599, 4.291702, 3.575236], [6.116289, 6.626748, 4.142492], [7.474534, 0.653203, 4.741392], [7.511034, 3.345364, 15.274403], [6.116289, 5.59409, 14.938057], [7.499106, 7.982269, 14.102902], [6.116289, 2.039335, 13.428403], [7.482576, 4.298339, 12.742265], [6.116289, 6.569845, 12.154962], [7.475135, 0.661595, 11.518588], [6.116289, 2.915753, 10.883483], [7.473247, 5.225918, 10.240571], [6.116289, 7.475339, 9.57025], [7.475209, 1.565249, 8.951012], [6.116289, 3.841695, 8.35492], [7.477404, 6.105743, 7.682397], [6.116289, 0.172208, 7.00595], [7.475178, 2.526302, 6.454215], [6.116289, 4.700299, 5.833214]]}, "relaxed_by_dft_angstrom": {"symbols": ["Ir", "Ir", "Ir", "Ir", "Ir", "Ir", "Ir", "Ir", "Ir", "Ir", "Ir", "Ir", "Ir", "Ir", "Ir", "Ir", "Ir", "Ir", "Ir", "Ir", "Ir", "Ir", "Ir", "Ir", "Ir", "Ir", "Ir", "Ir", "Ir", "Ir", "Ir", "Ir", "Ir", "Ir", "Ir", "Ir", "Ir", "Ir", "Ir", "Ir", "Ir", "Ir", "Ir", "Ir", "Ir", "Ir", "Ir", "Ir", "Ir", "Ir", "Ir", "Ir", "Ir", "Ir", "Ir", "Ir", "Ir", "Ir", "Ir", "Ir", "Ir", "Ir", "Ir", "Ir", "Ir", "Ir", "Ir", "Ir", "Ir", "Ir", "Ir", "Ir", "Ir", "Ir", "Ir", "Ir", "Ir", "Ir", "Ir", "Ir", "Ir", "In", "Ir", "Ir", "Ir", "Ir", "Ir", "Ir", "Ir", "Ir", "Ir", "Ir", "Ir", "Ir", "Ir", "Ir"], "cell": [[8.154992, 0.0, 0.0], [0.0, 8.154992, 0.0], [0.0, 0.0, 21.099792]], "positions": [[0.678499, 7.593228, 16.386107], [2.038793, 1.596904, 17.035245], [0.680026, 3.963872, 17.537699], [2.038793, 6.169424, 18.244128], [0.684842, 0.270519, 18.934911], [2.038793, 2.56186, 19.523968], [0.676556, 4.809041, 20.150611], [2.038793, 7.04081, 20.811625], [0.683084, 1.195385, 0.344406], [2.038793, 3.443622, 0.988324], [0.679799, 5.68979, 1.626652], [2.038793, 7.962186, 2.231886], [0.679788, 2.077427, 2.899588], [2.038793, 4.297385, 3.568708], [0.679895, 6.629201, 4.142317], [2.038793, 0.65529, 4.739597], [2.038793, 3.428633, 15.2785], [0.723113, 5.631307, 14.671614], [2.038793, 7.946273, 14.111821], [0.676996, 2.027656, 13.411327], [2.038793, 4.265851, 12.761185], [0.67009, 6.564519, 12.165755], [2.038793, 0.651446, 11.520801], [0.682799, 2.91062, 10.859156], [2.038793, 5.220668, 10.242445], [0.676601, 7.465045, 9.586675], [2.038793, 1.56725, 8.968024], [0.680005, 3.844483, 8.348756], [2.038793, 6.10926, 7.686285], [0.684228, 0.166553, 6.989723], [2.038793, 2.521702, 6.457109], [0.680402, 4.698804, 5.829999], [3.399087, 7.593228, 16.386107], [4.734776, 1.618332, 17.077948], [3.39756, 3.963872, 17.537699], [4.761835, 6.172675, 18.233147], [3.392744, 0.270519, 18.934911], [4.752573, 2.560212, 19.545955], [3.40103, 4.809041, 20.150611], [4.75954, 7.046626, 20.810929], [3.394502, 1.195385, 0.344406], [4.756542, 3.444405, 0.9958], [3.397788, 5.68979, 1.626652], [4.757007, 7.963947, 2.232471], [3.397799, 2.077427, 2.899588], [4.758091, 4.297313, 3.571749], [3.397691, 6.629201, 4.142317], [4.75692, 0.654374, 4.743538], [4.717986, 3.350634, 15.280214], [3.354473, 5.631307, 14.671614], [4.738176, 7.976812, 14.111564], [3.40059, 2.027656, 13.411327], [4.752437, 4.290796, 12.741947], [3.407497, 6.564519, 12.165755], [4.7562, 0.664092, 11.51964], [3.394787, 2.91062, 10.859156], [4.762334, 5.224667, 10.240701], [3.400985, 7.465045, 9.586675], [4.75728, 1.563224, 8.950365], [3.397581, 3.844483, 8.348756], [4.753448, 6.107604, 7.677061], [3.393358, 0.166553, 6.989723], [4.758123, 2.526896, 6.457429], [3.397184, 4.698804, 5.829999], [6.116289, 7.693528, 16.404176], [7.497802, 1.618332, 17.077948], [6.116289, 3.928369, 17.568428], [7.470743, 6.172675, 18.233147], [6.116289, 0.284423, 18.939582], [7.480005, 2.560212, 19.545955], [6.116289, 4.805834, 20.149393], [7.473038, 7.046626, 20.810929], [6.116289, 1.197588, 0.349979], [7.476036, 3.444405, 0.9958], [6.116289, 5.689081, 1.62461], [7.475571, 7.963947, 2.232471], [6.116289, 2.076151, 2.904498], [7.474487, 4.297313, 3.571749], [6.116289, 6.627711, 4.140895], [7.475658, 0.654374, 4.743538], [7.514593, 3.350634, 15.280214], [6.116289, 5.582312, 14.914935], [7.494402, 7.976812, 14.111564], [6.116289, 2.033929, 13.439222], [7.480141, 4.290796, 12.741947], [6.116289, 6.576982, 12.15233], [7.476379, 0.664092, 11.51964], [6.116289, 2.913331, 10.879733], [7.470244, 5.224667, 10.240701], [6.116289, 7.479296, 9.569209], [7.475299, 1.563224, 8.950365], [6.116289, 3.844233, 8.358441], [7.47913, 6.107604, 7.677061], [6.116289, 0.172085, 7.007006], [7.474456, 2.526896, 6.457429], [6.116289, 4.699011, 5.834565]]}}, {"cell": "Σ9(221) tilt boundary with one In", "site": "in place of one Ir, 0.2 Å from site 3, with like sites only 2.72 Å apart, 12 neighbours at 2.70–3.20 Å and the next at 3.61", "energy_from_the_grain_eV": -0.377, "k_mesh": [4, 4, 2], "energy_eV": -1140729.0695127675, "stress_GPa": [[0.5961, -0.0, -0.0], [-0.0, -0.6659, 0.6174], [-0.0, 0.6174, -2.0142]], "total_site_moment_bohr_magnetons": 0.0, "start_made_by": "relaxation in the learned potential PET-OMat", "start_angstrom": {"symbols": ["Ir", "Ir", "Ir", "Ir", "Ir", "Ir", "Ir", "Ir", "Ir", "Ir", "Ir", "Ir", "Ir", "Ir", "Ir", "Ir", "Ir", "Ir", "In", "Ir", "Ir", "Ir", "Ir", "Ir", "Ir", "Ir", "Ir", "Ir", "Ir", "Ir", "Ir", "Ir", "Ir", "Ir", "Ir", "Ir", "Ir", "Ir", "Ir", "Ir", "Ir", "Ir", "Ir", "Ir", "Ir", "Ir", "Ir", "Ir", "Ir", "Ir", "Ir", "Ir", "Ir", "Ir", "Ir", "Ir", "Ir", "Ir", "Ir", "Ir", "Ir", "Ir", "Ir", "Ir", "Ir", "Ir", "Ir", "Ir", "Ir", "Ir", "Ir", "Ir", "Ir", "Ir", "Ir", "Ir", "Ir", "Ir", "Ir", "Ir", "Ir", "Ir", "Ir", "Ir", "Ir", "Ir", "Ir", "Ir", "Ir", "Ir", "Ir", "Ir", "Ir", "Ir", "Ir", "Ir"], "cell": [[8.154992, 0.0, 0.0], [0.0, 8.154992, 0.0], [0.0, 0.0, 21.099792]], "positions": [[0.640923, 7.46337, 16.448898], [2.038793, 1.5318, 17.021472], [0.682023, 3.871505, 17.575087], [2.038793, 6.106604, 18.253367], [0.681565, 0.228762, 18.932136], [2.038793, 2.494682, 19.541357], [0.681172, 4.740977, 20.166233], [2.038793, 6.993548, 20.809129], [0.677659, 1.144661, 0.348732], [2.038793, 3.390966, 0.997284], [0.679287, 5.642327, 1.623353], [2.038793, 7.918909, 2.22982], [0.680144, 2.03196, 2.902811], [2.038793, 4.24972, 3.583303], [0.679243, 6.603996, 4.123931], [2.038793, 0.624405, 4.748448], [2.038793, 3.452274, 15.295631], [0.673661, 5.629819, 14.682423], [2.038793, 8.162142, 14.22302], [0.62876, 2.154848, 13.372081], [2.038793, 4.359962, 12.766981], [0.676622, 6.630149, 12.157564], [2.038793, 0.739011, 11.47645], [0.678573, 2.981634, 10.856875], [2.038793, 5.274152, 10.245912], [0.677401, 7.516693, 9.592235], [2.038793, 1.619277, 8.943251], [0.67986, 3.887244, 8.339401], [2.038793, 6.150036, 7.688048], [0.678838, 0.214715, 7.009841], [2.038793, 2.547542, 6.446177], [0.680598, 4.730749, 5.834362], [3.436663, 7.46337, 16.448898], [4.753331, 1.538525, 16.982626], [3.395563, 3.871505, 17.575087], [4.763574, 6.089427, 18.278448], [3.396021, 0.228762, 18.932136], [4.756185, 2.491564, 19.520369], [3.396415, 4.740977, 20.166233], [4.758859, 6.997489, 20.815383], [3.399928, 1.144661, 0.348732], [4.758358, 3.388402, 0.996875], [3.398299, 5.642327, 1.623353], [4.757573, 7.920569, 2.231702], [3.397442, 2.03196, 2.902811], [4.757322, 4.248191, 3.584427], [3.398343, 6.603996, 4.123931], [4.75878, 0.623659, 4.750557], [4.758081, 3.481531, 15.303312], [3.403925, 5.629819, 14.682423], [4.797055, 8.030838, 14.139372], [3.448826, 2.154848, 13.372081], [4.768377, 4.383348, 12.751594], [3.400964, 6.630149, 12.157564], [4.749073, 0.724221, 11.528836], [3.399014, 2.981634, 10.856875], [4.762998, 5.268629, 10.225976], [3.400185, 7.516693, 9.592235], [4.757937, 1.612805, 8.956009], [3.397726, 3.887244, 8.339401], [4.755992, 6.150212, 7.676877], [3.398748, 0.214715, 7.009841], [4.758461, 2.551224, 6.439896], [3.396989, 4.730749, 5.834362], [6.116289, 7.507028, 16.410119], [7.479247, 1.538525, 16.982626], [6.116289, 3.877085, 17.579447], [7.469004, 6.089427, 18.278448], [6.116289, 0.224471, 18.917596], [7.476393, 2.491564, 19.520369], [6.116289, 4.746035, 20.159578], [7.473719, 6.997489, 20.815383], [6.116289, 1.144603, 0.340708], [7.47422, 3.388402, 0.996875], [6.116289, 5.639235, 1.626024], [7.475006, 7.920569, 2.231702], [6.116289, 2.03281, 2.897376], [7.475256, 4.248191, 3.584427], [6.116289, 6.602118, 4.125814], [7.473799, 0.623659, 4.750557], [7.474497, 3.481531, 15.303312], [6.116289, 5.671438, 14.663574], [7.435524, 8.030838, 14.139372], [6.116289, 2.085357, 13.44396], [7.464201, 4.383348, 12.751594], [6.116289, 6.631027, 12.15989], [7.483506, 0.724221, 11.528836], [6.116289, 2.964555, 10.871279], [7.469581, 5.268629, 10.225976], [6.116289, 7.517843, 9.586681], [7.474641, 1.612805, 8.956009], [6.116289, 3.890198, 8.358108], [7.476586, 6.150212, 7.676877], [6.116289, 0.21732, 7.013307], [7.474117, 2.551224, 6.439896], [6.116289, 4.728304, 5.838612]]}, "relaxed_by_dft_angstrom": {"symbols": ["Ir", "Ir", "Ir", "Ir", "Ir", "Ir", "Ir", "Ir", "Ir", "Ir", "Ir", "Ir", "Ir", "Ir", "Ir", "Ir", "Ir", "Ir", "In", "Ir", "Ir", "Ir", "Ir", "Ir", "Ir", "Ir", "Ir", "Ir", "Ir", "Ir", "Ir", "Ir", "Ir", "Ir", "Ir", "Ir", "Ir", "Ir", "Ir", "Ir", "Ir", "Ir", "Ir", "Ir", "Ir", "Ir", "Ir", "Ir", "Ir", "Ir", "Ir", "Ir", "Ir", "Ir", "Ir", "Ir", "Ir", "Ir", "Ir", "Ir", "Ir", "Ir", "Ir", "Ir", "Ir", "Ir", "Ir", "Ir", "Ir", "Ir", "Ir", "Ir", "Ir", "Ir", "Ir", "Ir", "Ir", "Ir", "Ir", "Ir", "Ir", "Ir", "Ir", "Ir", "Ir", "Ir", "Ir", "Ir", "Ir", "Ir", "Ir", "Ir", "Ir", "Ir", "Ir", "Ir"], "cell": [[8.154992, 0.0, 0.0], [0.0, 8.154992, 0.0], [0.0, 0.0, 21.099792]], "positions": [[0.649636, 7.472343, 16.442252], [2.038793, 1.532634, 17.032802], [0.684943, 3.868396, 17.572997], [2.038793, 6.098217, 18.245478], [0.678268, 0.220754, 18.925067], [2.038793, 2.493672, 19.542467], [0.679568, 4.737295, 20.164336], [2.038793, 6.989564, 20.805399], [0.679114, 1.142008, 0.347634], [2.038793, 3.387213, 0.997607], [0.679193, 5.637788, 1.62223], [2.038793, 7.915512, 2.226101], [0.68143, 2.025776, 2.906833], [2.038793, 4.242887, 3.588221], [0.679371, 6.600111, 4.119029], [2.038793, 0.615487, 4.750774], [2.038793, 3.450264, 15.291073], [0.673823, 5.628653, 14.691959], [2.038793, 8.160618, 14.21944], [0.626895, 2.149651, 13.381058], [2.038793, 4.367766, 12.765069], [0.675549, 6.637169, 12.161852], [2.038793, 0.743455, 11.473663], [0.68225, 2.986185, 10.858666], [2.038793, 5.27864, 10.247533], [0.678386, 7.520697, 9.591968], [2.038793, 1.626209, 8.937076], [0.678476, 3.89616, 8.339658], [2.038793, 6.158017, 7.688433], [0.678787, 0.226252, 7.014607], [2.038793, 2.554503, 6.441453], [0.680671, 4.740485, 5.837294], [3.42795, 7.472343, 16.442252], [4.758046, 1.534943, 16.988068], [3.392643, 3.868396, 17.572997], [4.766018, 6.084032, 18.267864], [3.399318, 0.220754, 18.925067], [4.756387, 2.486884, 19.522371], [3.398019, 4.737295, 20.164336], [4.758453, 6.991808, 20.814169], [3.398472, 1.142008, 0.347634], [4.757717, 3.384641, 0.997629], [3.398393, 5.637788, 1.62223], [4.758503, 7.917222, 2.229063], [3.396156, 2.025776, 2.906833], [4.757106, 4.242435, 3.588023], [3.398215, 6.600111, 4.119029], [4.760335, 0.61502, 4.751759], [4.757201, 3.479825, 15.304149], [3.403763, 5.628653, 14.691959], [4.791412, 8.037917, 14.14341], [3.450692, 2.149651, 13.381058], [4.766892, 4.385247, 12.754954], [3.402037, 6.637169, 12.161852], [4.749797, 0.72699, 11.530213], [3.395336, 2.986185, 10.858666], [4.761852, 5.270327, 10.226962], [3.3992, 7.520697, 9.591968], [4.756414, 1.62063, 8.955699], [3.39911, 3.89616, 8.339658], [4.757056, 6.159184, 7.674097], [3.398799, 0.226252, 7.014607], [4.755893, 2.556019, 6.436746], [3.396915, 4.740485, 5.837294], [6.116289, 7.505206, 16.40624], [7.474532, 1.534943, 16.988068], [6.116289, 3.866933, 17.58397], [7.46656, 6.084032, 18.267864], [6.116289, 0.215875, 18.918476], [7.476191, 2.486884, 19.522371], [6.116289, 4.741206, 20.154802], [7.474125, 6.991808, 20.814169], [6.116289, 1.141297, 0.342337], [7.474862, 3.384641, 0.997629], [6.116289, 5.63199, 1.624903], [7.474075, 7.917222, 2.229063], [6.116289, 2.027345, 2.897447], [7.475472, 4.242435, 3.588023], [6.116289, 6.59559, 4.119453], [7.472244, 0.61502, 4.751759], [7.475377, 3.479825, 15.304149], [6.116289, 5.665132, 14.663565], [7.441166, 8.037917, 14.14341], [6.116289, 2.088071, 13.439937], [7.465687, 4.385247, 12.754954], [6.116289, 6.629338, 12.155813], [7.482781, 0.72699, 11.530213], [6.116289, 2.966859, 10.873472], [7.470726, 5.270327, 10.226962], [6.116289, 7.526797, 9.587646], [7.476165, 1.62063, 8.955699], [6.116289, 3.898919, 8.35578], [7.475522, 6.159184, 7.674097], [6.116289, 0.228346, 7.016658], [7.476685, 2.556019, 6.436746], [6.116289, 4.733292, 5.839849]]}}, {"cell": "Σ9(221) tilt boundary with one In", "site": "in place of one Ir, 0.2 Å from site 4, with like sites only 2.72 Å apart, 11 neighbours at 2.70–2.93 Å and the next at 3.66", "energy_from_the_grain_eV": -0.369, "k_mesh": [4, 4, 2], "energy_eV": -1140729.068840283, "stress_GPa": [[0.4817, -0.0, -0.0], [-0.0, -1.3843, 0.0718], [-0.0, 0.0718, -1.696]], "total_site_moment_bohr_magnetons": 0.0, "start_made_by": "relaxation in the learned potential PET-OMat", "start_angstrom": {"symbols": ["Ir", "Ir", "Ir", "Ir", "Ir", "Ir", "Ir", "Ir", "Ir", "Ir", "Ir", "Ir", "Ir", "Ir", "Ir", "Ir", "Ir", "Ir", "Ir", "Ir", "Ir", "Ir", "Ir", "Ir", "Ir", "Ir", "Ir", "Ir", "In", "Ir", "Ir", "Ir", "Ir", "Ir", "Ir", "Ir", "Ir", "Ir", "Ir", "Ir", "Ir", "Ir", "Ir", "Ir", "Ir", "Ir", "Ir", "Ir", "Ir", "Ir", "Ir", "Ir", "Ir", "Ir", "Ir", "Ir", "Ir", "Ir", "Ir", "Ir", "Ir", "Ir", "Ir", "Ir", "Ir", "Ir", "Ir", "Ir", "Ir", "Ir", "Ir", "Ir", "Ir", "Ir", "Ir", "Ir", "Ir", "Ir", "Ir", "Ir", "Ir", "Ir", "Ir", "Ir", "Ir", "Ir", "Ir", "Ir", "Ir", "Ir", "Ir", "Ir", "Ir", "Ir", "Ir", "Ir"], "cell": [[8.154992, 0.0, 0.0], [0.0, 8.154992, 0.0], [0.0, 0.0, 21.099792]], "positions": [[0.680463, 7.55606, 16.39378], [2.038793, 1.579583, 17.004114], [0.680047, 3.923619, 17.558781], [2.038793, 6.145489, 18.243113], [0.679912, 0.259915, 18.907305], [2.038793, 2.53138, 19.51349], [0.679752, 4.781439, 20.144974], [2.038793, 7.033869, 20.795071], [0.680118, 1.175228, 0.33246], [2.038793, 3.422374, 0.979647], [0.681734, 5.681478, 1.601146], [2.038793, 7.946691, 2.229497], [0.679835, 2.057619, 2.889675], [2.038793, 4.286678, 3.539503], [0.680634, 6.616059, 4.127063], [2.038793, 0.645428, 4.75409], [2.038793, 3.472656, 15.297761], [0.67845, 5.652096, 14.696801], [2.038793, 7.987407, 14.13005], [0.680196, 2.053133, 13.459903], [2.038793, 4.318011, 12.80106], [0.680129, 6.593887, 12.17701], [2.038793, 0.690619, 11.544401], [0.679678, 2.941138, 10.901975], [2.038793, 5.231331, 10.275585], [0.66678, 7.487209, 9.630617], [2.038793, 1.571685, 8.985614], [0.666183, 3.82936, 8.37801], [2.038793, 6.161975, 7.49879], [0.643686, 0.272252, 7.038489], [2.038793, 2.525272, 6.491709], [0.652537, 4.608314, 5.767522], [3.397123, 7.55606, 16.39378], [4.757592, 1.578143, 17.002805], [3.397539, 3.923619, 17.558781], [4.756799, 6.1447, 18.242338], [3.397674, 0.259915, 18.907305], [4.757052, 2.531129, 19.513469], [3.397834, 4.781439, 20.144974], [4.75779, 7.032755, 20.793158], [3.397468, 1.175228, 0.33246], [4.756677, 3.420405, 0.978699], [3.395852, 5.681478, 1.601146], [4.756423, 7.945831, 2.222423], [3.397751, 2.057619, 2.889675], [4.767786, 4.297532, 3.527621], [3.396953, 6.616059, 4.127063], [4.759236, 0.647068, 4.739542], [4.760826, 3.472526, 15.300534], [3.399137, 5.652096, 14.696801], [4.7562, 7.989771, 14.137037], [3.39739, 2.053133, 13.459903], [4.755415, 4.3276, 12.790015], [3.397457, 6.593887, 12.17701], [4.75872, 0.690419, 11.555398], [3.397908, 2.941138, 10.901975], [4.745685, 5.239863, 10.254943], [3.410806, 7.487209, 9.630617], [4.765127, 1.578112, 8.997431], [3.411403, 3.82936, 8.37801], [4.803059, 6.102762, 7.704648], [3.4339, 0.272252, 7.038489], [4.782832, 2.516013, 6.483606], [3.425049, 4.608314, 5.767522], [6.116289, 7.554181, 16.393109], [7.474986, 1.578143, 17.002805], [6.116289, 3.92392, 17.559986], [7.47578, 6.1447, 18.242338], [6.116289, 0.258776, 18.907351], [7.475526, 2.531129, 19.513469], [6.116289, 4.781635, 20.145357], [7.474788, 7.032755, 20.793158], [6.116289, 1.17434, 0.331507], [7.475901, 3.420405, 0.978699], [6.116289, 5.680793, 1.606518], [7.476155, 7.945831, 2.222423], [6.116289, 2.060139, 2.887134], [7.464792, 4.297532, 3.527621], [6.116289, 6.617453, 4.134665], [7.473343, 0.647068, 4.739542], [7.471752, 3.472526, 15.300534], [6.116289, 5.651511, 14.688805], [7.476378, 7.989771, 14.137037], [6.116289, 2.049382, 13.436333], [7.477163, 4.3276, 12.790015], [6.116289, 6.595045, 12.177165], [7.473858, 0.690419, 11.555398], [6.116289, 2.947869, 10.907367], [7.486893, 5.239863, 10.254943], [6.116289, 7.496307, 9.598451], [7.467451, 1.578112, 8.997431], [6.116289, 3.854624, 8.381074], [7.429519, 6.102762, 7.704648], [6.116289, 0.156307, 6.993024], [7.449747, 2.516013, 6.483606], [6.116289, 4.682939, 5.828469]]}, "relaxed_by_dft_angstrom": {"symbols": ["Ir", "Ir", "Ir", "Ir", "Ir", "Ir", "Ir", "Ir", "Ir", "Ir", "Ir", "Ir", "Ir", "Ir", "Ir", "Ir", "Ir", "Ir", "Ir", "Ir", "Ir", "Ir", "Ir", "Ir", "Ir", "Ir", "Ir", "Ir", "In", "Ir", "Ir", "Ir", "Ir", "Ir", "Ir", "Ir", "Ir", "Ir", "Ir", "Ir", "Ir", "Ir", "Ir", "Ir", "Ir", "Ir", "Ir", "Ir", "Ir", "Ir", "Ir", "Ir", "Ir", "Ir", "Ir", "Ir", "Ir", "Ir", "Ir", "Ir", "Ir", "Ir", "Ir", "Ir", "Ir", "Ir", "Ir", "Ir", "Ir", "Ir", "Ir", "Ir", "Ir", "Ir", "Ir", "Ir", "Ir", "Ir", "Ir", "Ir", "Ir", "Ir", "Ir", "Ir", "Ir", "Ir", "Ir", "Ir", "Ir", "Ir", "Ir", "Ir", "Ir", "Ir", "Ir", "Ir"], "cell": [[8.154992, 0.0, 0.0], [0.0, 8.154992, 0.0], [0.0, 0.0, 21.099792]], "positions": [[0.680489, 7.559692, 16.393508], [2.038793, 1.581854, 17.010047], [0.678153, 3.927731, 17.55425], [2.038793, 6.143664, 18.240652], [0.681271, 0.257877, 18.908239], [2.038793, 2.53389, 19.515492], [0.67906, 4.780559, 20.146348], [2.038793, 7.031466, 20.795522], [0.680436, 1.174737, 0.330911], [2.038793, 3.419679, 0.982046], [0.682471, 5.679822, 1.602073], [2.038793, 7.951176, 2.227712], [0.679024, 2.054226, 2.895763], [2.038793, 4.282414, 3.547764], [0.678681, 6.613331, 4.123174], [2.038793, 0.641588, 4.750909], [2.038793, 3.466636, 15.297307], [0.678105, 5.647742, 14.699936], [2.038793, 7.975718, 14.123399], [0.680024, 2.050142, 13.462491], [2.038793, 4.31334, 12.810516], [0.682941, 6.594268, 12.174275], [2.038793, 0.692379, 11.546576], [0.682002, 2.942201, 10.898094], [2.038793, 5.232403, 10.275337], [0.669995, 7.483163, 9.621403], [2.038793, 1.568018, 8.985565], [0.66895, 3.832182, 8.37439], [2.038793, 6.167863, 7.495817], [0.649952, 0.278755, 7.034382], [2.038793, 2.528244, 6.483574], [0.653535, 4.618522, 5.772596], [3.397097, 7.559692, 16.393508], [4.756789, 1.578514, 17.00668], [3.399433, 3.927731, 17.55425], [4.755218, 6.14336, 18.241092], [3.396316, 0.257877, 18.908239], [4.756861, 2.532282, 19.514002], [3.398526, 4.780559, 20.146348], [4.758389, 7.030619, 20.794124], [3.397151, 1.174737, 0.330911], [4.755622, 3.418013, 0.982002], [3.395116, 5.679822, 1.602073], [4.758163, 7.949086, 2.220198], [3.398562, 2.054226, 2.895763], [4.761063, 4.29701, 3.531727], [3.398905, 6.613331, 4.123174], [4.758995, 0.639878, 4.743313], [4.764283, 3.467468, 15.298782], [3.399481, 5.647742, 14.699936], [4.754593, 7.986205, 14.136983], [3.397562, 2.050142, 13.462491], [4.754465, 4.326392, 12.789259], [3.394645, 6.594268, 12.174275], [4.760262, 0.691083, 11.557678], [3.395584, 2.942201, 10.898094], [4.746676, 5.241385, 10.251042], [3.407591, 7.483163, 9.621403], [4.765875, 1.580641, 9.003347], [3.408636, 3.832182, 8.37439], [4.806644, 6.107733, 7.698552], [3.427634, 0.278755, 7.034382], [4.783821, 2.515909, 6.487932], [3.424051, 4.618522, 5.772596], [6.116289, 7.553914, 16.394817], [7.475789, 1.578514, 17.00668], [6.116289, 3.925643, 17.557758], [7.47736, 6.14336, 18.241092], [6.116289, 0.256391, 18.909514], [7.475717, 2.532282, 19.514002], [6.116289, 4.781997, 20.146071], [7.474189, 7.030619, 20.794124], [6.116289, 1.178003, 0.328969], [7.476956, 3.418013, 0.982002], [6.116289, 5.674525, 1.609254], [7.474415, 7.949086, 2.220198], [6.116289, 2.060347, 2.893336], [7.471515, 4.29701, 3.531727], [6.116289, 6.619682, 4.129392], [7.473584, 0.639878, 4.743313], [7.468295, 3.467468, 15.298782], [6.116289, 5.650905, 14.686562], [7.477985, 7.986205, 14.136983], [6.116289, 2.046454, 13.437979], [7.478114, 4.326392, 12.789259], [6.116289, 6.593489, 12.176087], [7.472316, 0.691083, 11.557678], [6.116289, 2.95491, 10.906159], [7.485902, 5.241385, 10.251042], [6.116289, 7.50226, 9.596245], [7.466703, 1.580641, 9.003347], [6.116289, 3.860952, 8.374918], [7.425934, 6.107733, 7.698552], [6.116289, 0.162811, 6.999217], [7.448757, 2.515909, 6.487932], [6.116289, 4.688865, 5.826563]]}}, {"cell": "clean Σ5(100) twist boundary", "k_mesh": [4, 4, 2], "energy_eV": -1194859.4701847893, "stress_GPa": [[1.1588, 0.0, -0.0], [0.0, 1.1588, -0.0], [-0.0, -0.0, -0.0754]], "total_site_moment_bohr_magnetons": 0.0, "start_made_by": "relaxation in the learned potential PET-OMat", "start_angstrom": {"symbols": ["Ir", "Ir", "Ir", "Ir", "Ir", "Ir", "Ir", "Ir", "Ir", "Ir", "Ir", "Ir", "Ir", "Ir", "Ir", "Ir", "Ir", "Ir", "Ir", "Ir", "Ir", "Ir", "Ir", "Ir", "Ir", "Ir", "Ir", "Ir", "Ir", "Ir", "Ir", "Ir", "Ir", "Ir", "Ir", "Ir", "Ir", "Ir", "Ir", "Ir", "Ir", "Ir", "Ir", "Ir", "Ir", "Ir", "Ir", "Ir", "Ir", "Ir", "Ir", "Ir", "Ir", "Ir", "Ir", "Ir", "Ir", "Ir", "Ir", "Ir", "Ir", "Ir", "Ir", "Ir", "Ir", "Ir", "Ir", "Ir", "Ir", "Ir", "Ir", "Ir", "Ir", "Ir", "Ir", "Ir", "Ir", "Ir", "Ir", "Ir", "Ir", "Ir", "Ir", "Ir", "Ir", "Ir", "Ir", "Ir", "Ir", "Ir", "Ir", "Ir", "Ir", "Ir", "Ir", "Ir", "Ir", "Ir", "Ir", "Ir"], "cell": [[8.154992, -2.718331, 0.0], [2.718331, 8.154992, 0.0], [0.0, 0.0, 19.742347]], "positions": [[7.869283, 2.595822, 15.988412], [2.447901, 2.577723, 15.988412], [2.449311, 5.312743, 15.67118], [10.605713, 5.329432, 15.988412], [7.902661, -0.125328, 15.988412], [9.24627, 3.935602, 17.812352], [3.807344, 3.971553, 17.812352], [6.508831, 1.234114, 17.812352], [1.090146, 1.235247, 17.849702], [9.263113, 1.236379, 17.812352], [10.581943, 5.308382, 0.010557], [7.881611, -0.101558, 0.010557], [7.890333, 2.572052, 0.010557], [2.471671, 2.598773, 0.010557], [2.449311, 5.312743, 0.010557], [1.090146, 1.235247, 1.913758], [9.263113, 1.236379, 1.951109], [9.24627, 3.935602, 1.951109], [3.807344, 3.971553, 1.951109], [6.508831, 1.234114, 1.951109], [2.447901, 2.577723, 3.775049], [2.449311, 5.312743, 4.09228], [5.169051, 2.611102, 3.775049], [7.902661, -0.125328, 3.775049], [7.869283, 2.595822, 3.775049], [8.715669, 2.313693, 13.646222], [2.73003, 3.424109, 13.646222], [10.323584, 4.483046, 13.646222], [7.056275, 0.1568, 13.646222], [1.090146, 1.235247, 13.963454], [2.449311, 5.312743, 11.784931], [4.635667, 3.695446, 11.822282], [6.784939, 2.062438, 11.822282], [8.987006, 0.408056, 11.822282], [8.417947, 4.211709, 11.822282], [7.087378, 0.163186, 9.88173], [1.090146, 1.235247, 9.88173], [8.684567, 2.307308, 9.88173], [2.736415, 3.393007, 9.88173], [10.317198, 4.514148, 9.88173], [8.987006, 0.408056, 7.941179], [2.981285, 1.493379, 7.941179], [2.449311, 5.312743, 7.978529], [4.635667, 3.695446, 7.941179], [6.784939, 2.062438, 7.941179], [2.73003, 3.424109, 6.117239], [10.323584, 4.483046, 6.117239], [7.056275, 0.1568, 6.117239], [1.090146, 1.235247, 5.800007], [8.715669, 2.313693, 6.117239], [2.432621, -0.122508, 15.988412], [7.884562, 5.296053, 15.988412], [5.167641, -0.123918, 15.67118], [5.169051, 2.611102, 15.988412], [5.184331, 5.311333, 15.988412], [3.809609, 1.217271, 17.812352], [6.525674, -1.465108, 17.812352], [3.7905, 6.670776, 17.812352], [6.526807, 3.953578, 17.849702], [6.544783, 6.673041, 17.812352], [5.145281, 2.590051, 0.010557], [5.163281, 5.335103, 0.010557], [2.453672, -0.146278, 0.010557], [7.908332, 5.317104, 0.010557], [5.167641, -0.123918, 0.010557], [6.526807, 3.953578, 1.913758], [6.544783, 6.673041, 1.951109], [3.809609, 1.217271, 1.951109], [6.525674, -1.465108, 1.951109], [3.7905, 6.670776, 1.951109], [7.884562, 5.296053, 3.775049], [5.167641, -0.123918, 4.09228], [10.605713, 5.329432, 3.775049], [5.184331, 5.311333, 3.775049], [2.432621, -0.122508, 3.775049], [3.279008, -0.404637, 13.646222], [8.166691, 6.14244, 13.646222], [4.886923, 1.764716, 13.646222], [4.337945, 5.593462, 13.646222], [6.526807, 3.953578, 13.963454], [5.167641, -0.123918, 11.784931], [7.353997, -1.741215, 11.822282], [4.066608, 7.499099, 11.822282], [6.268675, 5.844717, 11.822282], [2.981285, 1.493379, 11.822282], [4.369047, 5.599847, 9.88173], [6.526807, 3.953578, 9.88173], [3.247905, -0.411023, 9.88173], [8.173077, 6.111337, 9.88173], [4.880537, 1.795818, 9.88173], [6.268675, 5.844717, 7.941179], [8.417947, 4.211709, 7.941179], [5.167641, -0.123918, 7.978529], [7.353997, -1.741215, 7.941179], [4.066608, 7.499099, 7.941179], [8.166691, 6.14244, 6.117239], [4.886923, 1.764716, 6.117239], [4.337945, 5.593462, 6.117239], [6.526807, 3.953578, 5.800007], [3.279008, -0.404637, 6.117239]]}, "relaxed_by_dft_angstrom": {"symbols": ["Ir", "Ir", "Ir", "Ir", "Ir", "Ir", "Ir", "Ir", "Ir", "Ir", "Ir", "Ir", "Ir", "Ir", "Ir", "Ir", "Ir", "Ir", "Ir", "Ir", "Ir", "Ir", "Ir", "Ir", "Ir", "Ir", "Ir", "Ir", "Ir", "Ir", "Ir", "Ir", "Ir", "Ir", "Ir", "Ir", "Ir", "Ir", "Ir", "Ir", "Ir", "Ir", "Ir", "Ir", "Ir", "Ir", "Ir", "Ir", "Ir", "Ir", "Ir", "Ir", "Ir", "Ir", "Ir", "Ir", "Ir", "Ir", "Ir", "Ir", "Ir", "Ir", "Ir", "Ir", "Ir", "Ir", "Ir", "Ir", "Ir", "Ir", "Ir", "Ir", "Ir", "Ir", "Ir", "Ir", "Ir", "Ir", "Ir", "Ir", "Ir", "Ir", "Ir", "Ir", "Ir", "Ir", "Ir", "Ir", "Ir", "Ir", "Ir", "Ir", "Ir", "Ir", "Ir", "Ir", "Ir", "Ir", "Ir", "Ir"], "cell": [[8.154992, -2.718331, 0.0], [2.718331, 8.154992, 0.0], [0.0, 0.0, 19.742347]], "positions": [[7.865153, 2.603709, 15.983726], [2.440014, 2.573593, 15.983726], [2.449311, 5.312743, 15.682297], [10.6136, 5.333562, 15.983726], [7.906791, -0.133215, 15.983726], [9.245065, 3.939714, 17.816156], [3.808549, 3.967441, 17.816156], [6.512943, 1.235319, 17.816156], [1.090145, 1.235247, 17.852716], [9.259001, 1.235174, 17.816156], [10.582597, 5.306765, 0.010557], [7.879994, -0.102212, 0.010557], [7.89195, 2.572706, 0.010557], [2.471017, 2.60039, 0.010557], [2.449311, 5.312743, 0.010557], [1.090145, 1.235247, 1.910745], [9.259001, 1.235174, 1.947305], [9.245065, 3.939714, 1.947305], [3.808549, 3.967441, 1.947305], [6.512943, 1.235319, 1.947305], [2.440014, 2.573593, 3.779735], [2.449311, 5.312743, 4.081163], [5.176938, 2.615231, 3.779735], [7.906791, -0.133215, 3.779735], [7.865153, 2.603709, 3.779735], [8.723705, 2.317525, 13.650908], [2.726198, 3.432145, 13.650908], [10.327416, 4.47501, 13.650908], [7.04824, 0.152968, 13.650908], [1.090145, 1.235247, 13.952337], [2.449311, 5.312743, 11.781919], [4.632236, 3.692879, 11.818478], [6.787506, 2.059006, 11.818478], [8.984439, 0.411487, 11.818478], [8.421378, 4.214276, 11.818478], [7.088279, 0.161693, 9.88173], [1.090145, 1.235247, 9.88173], [8.683665, 2.308801, 9.88173], [2.734922, 3.392105, 9.88173], [10.318692, 4.51505, 9.88173], [8.984439, 0.411487, 7.944983], [2.984717, 1.495946, 7.944983], [2.449311, 5.312743, 7.981542], [4.632236, 3.692879, 7.944983], [6.787506, 2.059006, 7.944983], [2.726198, 3.432145, 6.112553], [10.327416, 4.47501, 6.112553], [7.04824, 0.152968, 6.112553], [1.090145, 1.235247, 5.811124], [8.723705, 2.317525, 6.112553], [2.428492, -0.114621, 15.983726], [7.876675, 5.291924, 15.983726], [5.167641, -0.123918, 15.682297], [5.176938, 2.615231, 15.983726], [5.188461, 5.303446, 15.983726], [3.808404, 1.221383, 17.816156], [6.526879, -1.46922, 17.816156], [3.794613, 6.671981, 17.816156], [6.526807, 3.953578, 17.852716], [6.540671, 6.671836, 17.816156], [5.145935, 2.588434, 0.010557], [5.161664, 5.334449, 0.010557], [2.455289, -0.145625, 0.010557], [7.907679, 5.318721, 0.010557], [5.167641, -0.123918, 0.010557], [6.526807, 3.953578, 1.910745], [6.540671, 6.671836, 1.947305], [3.808404, 1.221383, 1.947305], [6.526879, -1.46922, 1.947305], [3.794613, 6.671981, 1.947305], [7.876675, 5.291924, 3.779735], [5.167641, -0.123918, 4.081163], [10.6136, 5.333562, 3.779735], [5.188461, 5.303446, 3.779735], [2.428492, -0.114621, 3.779735], [3.287043, -0.400805, 13.650908], [8.162859, 6.150475, 13.650908], [4.890755, 1.75668, 13.650908], [4.329909, 5.58963, 13.650908], [6.526807, 3.953578, 13.952337], [5.167641, -0.123918, 11.781919], [7.350566, -1.743783, 11.818478], [4.069175, 7.495668, 11.818478], [6.266108, 5.848149, 11.818478], [2.984717, 1.495946, 11.818478], [4.369949, 5.598354, 9.88173], [6.526807, 3.953578, 9.88173], [3.247004, -0.40953, 9.88173], [8.171584, 6.110436, 9.88173], [4.88203, 1.796719, 9.88173], [6.266108, 5.848149, 7.944983], [8.421378, 4.214276, 7.944983], [5.167641, -0.123918, 7.981542], [7.350566, -1.743783, 7.944983], [4.069175, 7.495668, 7.944983], [8.162859, 6.150475, 6.112553], [4.890755, 1.75668, 6.112553], [4.329909, 5.58963, 6.112553], [6.526807, 3.953578, 5.811124], [3.287043, -0.400805, 6.112553]]}}, {"cell": "Σ5(100) twist boundary with one In", "site": "in place of one Ir, 0.0 Å from site 2, 12 neighbours at 2.81–2.89 Å and the next at 3.83", "energy_from_the_grain_eV": -0.911, "k_mesh": [4, 4, 2], "energy_eV": -1188523.0492763198, "stress_GPa": [[0.0475, 0.0, -0.0], [0.0, 0.0475, -0.0], [-0.0, -0.0, -1.3198]], "total_site_moment_bohr_magnetons": 0.0, "start_made_by": "relaxation in the learned potential PET-OMat", "start_angstrom": {"symbols": ["Ir", "Ir", "Ir", "Ir", "Ir", "Ir", "Ir", "Ir", "Ir", "Ir", "Ir", "Ir", "Ir", "Ir", "Ir", "Ir", "Ir", "Ir", "Ir", "Ir", "Ir", "Ir", "Ir", "Ir", "Ir", "Ir", "Ir", "Ir", "Ir", "Ir", "Ir", "Ir", "Ir", "Ir", "Ir", "Ir", "Ir", "Ir", "Ir", "Ir", "Ir", "Ir", "Ir", "Ir", "Ir", "Ir", "Ir", "Ir", "In", "Ir", "Ir", "Ir", "Ir", "Ir", "Ir", "Ir", "Ir", "Ir", "Ir", "Ir", "Ir", "Ir", "Ir", "Ir", "Ir", "Ir", "Ir", "Ir", "Ir", "Ir", "Ir", "Ir", "Ir", "Ir", "Ir", "Ir", "Ir", "Ir", "Ir", "Ir", "Ir", "Ir", "Ir", "Ir", "Ir", "Ir", "Ir", "Ir", "Ir", "Ir", "Ir", "Ir", "Ir", "Ir", "Ir", "Ir", "Ir", "Ir", "Ir", "Ir"], "cell": [[8.154992, -2.718331, 0.0], [2.718331, 8.154992, 0.0], [0.0, 0.0, 19.742347]], "positions": [[7.865801, 2.607129, 15.987228], [2.440548, 2.575389, 15.987123], [2.450028, 5.316212, 15.688581], [10.6145, 5.338703, 15.987123], [7.909181, -0.12993, 15.987123], [9.2467, 3.943343, 17.815571], [3.808349, 3.97075, 17.815571], [6.51382, 1.23787, 17.815571], [1.090862, 1.238716, 17.853812], [9.259376, 1.238139, 17.816835], [10.582728, 5.31202, 0.010442], [7.882498, -0.098157, 0.010442], [7.896667, 2.581658, 0.007065], [2.472321, 2.602073, 0.010442], [2.450028, 5.316212, 0.00356], [1.090862, 1.238716, 1.921718], [9.259126, 1.245352, 1.943426], [9.232424, 3.935344, 1.929629], [3.822625, 3.978749, 1.929629], [6.505822, 1.252146, 1.929629], [2.45323, 2.604764, 3.743977], [2.450028, 5.316212, 4.090168], [5.178007, 2.618534, 3.78132], [7.879806, -0.117247, 3.743977], [7.866035, 2.60753, 3.78132], [8.724798, 2.318459, 13.659901], [2.727611, 3.436811, 13.659977], [10.327437, 4.477282, 13.659977], [7.04776, 0.157132, 13.659977], [1.090862, 1.238716, 13.955927], [2.450028, 5.316212, 11.793838], [4.631147, 3.701007, 11.8308], [6.783564, 2.060669, 11.8308], [8.985694, 0.415181, 11.830514], [8.4239, 4.213086, 11.8308], [7.094319, 0.164772, 9.895453], [1.090862, 1.238716, 9.886781], [8.683228, 2.323943, 9.904136], [2.735249, 3.390251, 9.895453], [10.319799, 4.523842, 9.895453], [8.98266, 0.43607, 7.978801], [3.006548, 1.501911, 7.978801], [2.450028, 5.316212, 7.997825], [4.633905, 3.699305, 7.964732], [6.785266, 2.063427, 7.964732], [2.76651, 3.471186, 6.10975], [10.288538, 4.442906, 6.10975], [7.013385, 0.196031, 6.10975], [1.090862, 1.238716, 5.807485], [8.713038, 2.306152, 6.125544], [2.427537, -0.110969, 15.987123], [7.87744, 5.295324, 15.987228], [5.168358, -0.12045, 15.688581], [5.177607, 2.618768, 15.987228], [5.189247, 5.306964, 15.987228], [3.808617, 1.225194, 17.816835], [6.5281, -1.466094, 17.816835], [3.795672, 6.675953, 17.816835], [6.527524, 3.957046, 17.848296], [6.541228, 6.676222, 17.815571], [5.152135, 2.587904, 0.007065], [5.158381, 5.332434, 0.007065], [2.454219, -0.142743, 0.010442], [7.902913, 5.326189, 0.007065], [5.168358, -0.12045, 0.00356], [6.527524, 3.957046, 1.909479], [6.549226, 6.661946, 1.929629], [3.815831, 1.225444, 1.943426], [6.520886, -1.466344, 1.943426], [3.795922, 6.66874, 1.943426], [7.87704, 5.295557, 3.78132], [5.168358, -0.12045, 4.090168], [10.601818, 5.309328, 3.743977], [5.189013, 5.306563, 3.78132], [2.456912, -0.123651, 3.743977], [3.288958, -0.398031, 13.659977], [8.16611, 6.154319, 13.659901], [4.888938, 1.759772, 13.659901], [4.33025, 5.595634, 13.659901], [6.527524, 3.957046, 13.960465], [5.168358, -0.12045, 11.793838], [7.351058, -1.739776, 11.830514], [4.069354, 7.498911, 11.830514], [6.271484, 5.853423, 11.8308], [2.98566, 1.498877, 11.830514], [4.37182, 5.590149, 9.904136], [6.527524, 3.957046, 9.905243], [3.242398, -0.405671, 9.895453], [8.160628, 6.112751, 9.904136], [4.89442, 1.801342, 9.904136], [6.269782, 5.850665, 7.964732], [8.421143, 4.214787, 7.964732], [5.168358, -0.12045, 7.997825], [7.33017, -1.742811, 7.978801], [4.072388, 7.478023, 7.978801], [8.178417, 6.14256, 6.125544], [4.876631, 1.771532, 6.125544], [4.34201, 5.607941, 6.125544], [6.527524, 3.957046, 5.8095], [3.323333, -0.436931, 6.10975]]}, "relaxed_by_dft_angstrom": {"symbols": ["Ir", "Ir", "Ir", "Ir", "Ir", "Ir", "Ir", "Ir", "Ir", "Ir", "Ir", "Ir", "Ir", "Ir", "Ir", "Ir", "Ir", "Ir", "Ir", "Ir", "Ir", "Ir", "Ir", "Ir", "Ir", "Ir", "Ir", "Ir", "Ir", "Ir", "Ir", "Ir", "Ir", "Ir", "Ir", "Ir", "Ir", "Ir", "Ir", "Ir", "Ir", "Ir", "Ir", "Ir", "Ir", "Ir", "Ir", "Ir", "In", "Ir", "Ir", "Ir", "Ir", "Ir", "Ir", "Ir", "Ir", "Ir", "Ir", "Ir", "Ir", "Ir", "Ir", "Ir", "Ir", "Ir", "Ir", "Ir", "Ir", "Ir", "Ir", "Ir", "Ir", "Ir", "Ir", "Ir", "Ir", "Ir", "Ir", "Ir", "Ir", "Ir", "Ir", "Ir", "Ir", "Ir", "Ir", "Ir", "Ir", "Ir", "Ir", "Ir", "Ir", "Ir", "Ir", "Ir", "Ir", "Ir", "Ir", "Ir"], "cell": [[8.154992, -2.718331, 0.0], [2.718331, 8.154992, 0.0], [0.0, 0.0, 19.742347]], "positions": [[7.867084, 2.606672, 15.988778], [2.441331, 2.575324, 15.986704], [2.450028, 5.316212, 15.688326], [10.613717, 5.338769, 15.986704], [7.909247, -0.129147, 15.986704], [9.247637, 3.943954, 17.815456], [3.807411, 3.970139, 17.815456], [6.514431, 1.236933, 17.815456], [1.090863, 1.238716, 17.854003], [9.25963, 1.238532, 17.817211], [10.582257, 5.311609, 0.008777], [7.882086, -0.097687, 0.008777], [7.894158, 2.581771, 0.008886], [2.472791, 2.602484, 0.008777], [2.450028, 5.316212, 0.005725], [1.090863, 1.238716, 1.917794], [9.260007, 1.245749, 1.94261], [9.2358, 3.939608, 1.933889], [3.819248, 3.974485, 1.933889], [6.510086, 1.24877, 1.933889], [2.454384, 2.602675, 3.747346], [2.450028, 5.316212, 4.09064], [5.17724, 2.615775, 3.784448], [7.881895, -0.116094, 3.747346], [7.868795, 2.606763, 3.784448], [8.724283, 2.321103, 13.659139], [2.727102, 3.437017, 13.658826], [10.327946, 4.477076, 13.658826], [7.047554, 0.156624, 13.658826], [1.090863, 1.238716, 13.956273], [2.450028, 5.316212, 11.790846], [4.632719, 3.698641, 11.830473], [6.785929, 2.062241, 11.830473], [8.984987, 0.416696, 11.829455], [8.422329, 4.215451, 11.830473], [7.094297, 0.165555, 9.894625], [1.090863, 1.238716, 9.892963], [8.684102, 2.32575, 9.901099], [2.736032, 3.390273, 9.894625], [10.319016, 4.523819, 9.894625], [8.987243, 0.430075, 7.976784], [3.000553, 1.497327, 7.976784], [2.450028, 5.316212, 7.990081], [4.628427, 3.703057, 7.96407], [6.781513, 2.057949, 7.96407], [2.772608, 3.473977, 6.102569], [10.28244, 4.440116, 6.102569], [7.010593, 0.20213, 6.102569], [1.090863, 1.238716, 5.816758], [8.706718, 2.299996, 6.128056], [2.42747, -0.111752, 15.986704], [7.877898, 5.296606, 15.988778], [5.168359, -0.12045, 15.688326], [5.17715, 2.617487, 15.988778], [5.187964, 5.307421, 15.988778], [3.80901, 1.22494, 17.817211], [6.527707, -1.46584, 17.817211], [3.795418, 6.67556, 17.817211], [6.527524, 3.957046, 17.848788], [6.540617, 6.67716, 17.815456], [5.152249, 2.590412, 0.008886], [5.16089, 5.332321, 0.008886], [2.454631, -0.143212, 0.008777], [7.902799, 5.32368, 0.008886], [5.168359, -0.12045, 0.005725], [6.527524, 3.957046, 1.912899], [6.544962, 6.665323, 1.933889], [3.816226, 1.224563, 1.94261], [6.520491, -1.465463, 1.94261], [3.795041, 6.668344, 1.94261], [7.877808, 5.298317, 3.784448], [5.168359, -0.12045, 4.09064], [10.600664, 5.311418, 3.747346], [5.186253, 5.30733, 3.784448], [2.454822, -0.124806, 3.747346], [3.289163, -0.397523, 13.658826], [8.163468, 6.153805, 13.659139], [4.89158, 1.760287, 13.659139], [4.330765, 5.59299, 13.659139], [6.527524, 3.957046, 13.965247], [5.168359, -0.12045, 11.790846], [7.349543, -1.740483, 11.829455], [4.070061, 7.497397, 11.829455], [6.269119, 5.851851, 11.830473], [2.987174, 1.499584, 11.829455], [4.370946, 5.588342, 9.901099], [6.527524, 3.957046, 9.906982], [3.24242, -0.406454, 9.894625], [8.15882, 6.113624, 9.901099], [4.896228, 1.800469, 9.901099], [6.273535, 5.856143, 7.96407], [8.426621, 4.211035, 7.96407], [5.168359, -0.12045, 7.990081], [7.336164, -1.738227, 7.976784], [4.067805, 7.484017, 7.976784], [8.184574, 6.13624, 6.128056], [4.870474, 1.777853, 6.128056], [4.34833, 5.614096, 6.128056], [6.527524, 3.957046, 5.815797], [3.326124, -0.44303, 6.102569]]}}, {"cell": "Σ5(100) twist boundary with one In", "site": "in place of one Ir, 0.1 Å from site 1, with like sites only 2.50 Å apart, 10 neighbours at 2.55–2.84 Å and the next at 3.35", "energy_from_the_grain_eV": -0.519, "k_mesh": [4, 4, 2], "energy_eV": -1188522.6592280155, "stress_GPa": [[-0.0871, -0.0171, 0.1276], [-0.0171, 0.1696, -0.3797], [0.1276, -0.3797, -1.2271]], "total_site_moment_bohr_magnetons": 0.0, "start_made_by": "relaxation in the learned potential PET-OMat", "start_angstrom": {"symbols": ["Ir", "Ir", "Ir", "Ir", "Ir", "Ir", "Ir", "Ir", "Ir", "Ir", "Ir", "Ir", "Ir", "Ir", "Ir", "Ir", "Ir", "Ir", "Ir", "Ir", "Ir", "Ir", "Ir", "Ir", "Ir", "Ir", "Ir", "Ir", "Ir", "Ir", "Ir", "Ir", "Ir", "Ir", "Ir", "Ir", "Ir", "Ir", "Ir", "Ir", "Ir", "Ir", "Ir", "Ir", "Ir", "Ir", "Ir", "In", "Ir", "Ir", "Ir", "Ir", "Ir", "Ir", "Ir", "Ir", "Ir", "Ir", "Ir", "Ir", "Ir", "Ir", "Ir", "Ir", "Ir", "Ir", "Ir", "Ir", "Ir", "Ir", "Ir", "Ir", "Ir", "Ir", "Ir", "Ir", "Ir", "Ir", "Ir", "Ir", "Ir", "Ir", "Ir", "Ir", "Ir", "Ir", "Ir", "Ir", "Ir", "Ir", "Ir", "Ir", "Ir", "Ir", "Ir", "Ir", "Ir", "Ir", "Ir", "Ir"], "cell": [[8.154992, -2.718331, 0.0], [2.718331, 8.154992, 0.0], [0.0, 0.0, 19.742347]], "positions": [[7.871173, 2.590572, 15.989934], [2.447087, 2.563753, 15.984124], [2.45492, 5.310694, 15.688542], [10.623406, 5.325568, 15.993069], [7.914996, -0.144885, 15.988374], [9.256539, 3.926418, 17.816004], [3.81601, 3.95706, 17.814498], [6.519702, 1.222047, 17.819026], [1.100442, 1.222776, 17.855824], [9.26592, 1.223386, 17.817109], [10.590803, 5.288358, 0.007197], [7.890632, -0.116505, 0.010059], [7.90293, 2.558346, 0.012089], [2.482948, 2.589613, 0.004972], [2.462423, 5.296777, 0.008523], [1.12347, 1.197512, 1.879125], [9.286842, 1.232834, 1.935983], [9.256261, 3.92529, 1.950583], [3.822153, 3.950547, 1.949376], [6.515862, 1.218868, 1.943611], [2.446797, 2.552759, 3.794664], [2.46489, 5.308067, 4.072487], [5.193294, 2.593565, 3.778189], [7.951283, -0.173765, 3.67848], [7.879319, 2.567681, 3.786527], [8.718768, 2.333302, 13.656649], [2.715942, 3.44928, 13.659181], [10.31753, 4.493593, 13.66002], [7.041443, 0.173303, 13.666114], [1.087008, 1.245382, 13.958431], [2.435882, 5.343256, 11.790956], [4.611359, 3.708606, 11.825892], [6.779456, 2.080195, 11.833216], [8.976237, 0.43043, 11.830294], [8.4103, 4.234467, 11.836466], [7.07726, 0.184158, 9.876171], [1.072517, 1.26171, 9.895553], [8.668317, 2.327712, 9.896392], [2.733996, 3.416029, 9.90052], [10.315013, 4.527468, 9.912396], [8.998646, 0.452777, 7.997466], [2.963012, 1.512869, 7.953713], [2.45022, 5.352717, 8.008487], [4.611962, 3.714886, 7.960135], [6.770553, 2.124916, 7.983311], [2.685891, 3.474176, 6.125425], [10.332778, 4.524966, 6.129809], [7.036868, 0.215985, 6.023805], [1.138891, 1.201822, 5.831513], [8.767708, 2.404966, 6.123506], [2.435638, -0.12549, 15.989344], [7.888139, 5.279808, 15.983099], [5.173882, -0.126624, 15.691159], [5.184617, 2.606371, 15.991084], [5.199547, 5.291802, 15.983096], [3.818175, 1.209008, 17.815818], [6.534956, -1.482, 17.819447], [3.806201, 6.656987, 17.814471], [6.535175, 3.939508, 17.853185], [6.549413, 6.65655, 17.813754], [5.155752, 2.575891, 0.010322], [5.173822, 5.317707, 0.011772], [2.466938, -0.163334, 0.004769], [7.914261, 5.29875, 0.003633], [5.175045, -0.142001, 0.006594], [6.540537, 3.93187, 1.916292], [6.54211, 6.645488, 1.939458], [3.817209, 1.210268, 1.944032], [6.524344, -1.498747, 1.933661], [3.801884, 6.65198, 1.947791], [7.882859, 5.27667, 3.783921], [5.151742, -0.153175, 4.013606], [10.6225, 5.330957, 3.778167], [5.194982, 5.284513, 3.785438], [2.435106, -0.136442, 3.771663], [3.284298, -0.381353, 13.657724], [8.155336, 6.172289, 13.662195], [4.881991, 1.776701, 13.658171], [4.321561, 5.60646, 13.66458], [6.526871, 3.964898, 13.955796], [5.160718, -0.100152, 11.795328], [7.342329, -1.722614, 11.833912], [4.070751, 7.5193, 11.831082], [6.26031, 5.85842, 11.830364], [2.97551, 1.514418, 11.832486], [4.363579, 5.620753, 9.907141], [6.515512, 3.989849, 9.905354], [3.230553, -0.386652, 9.904249], [8.170692, 6.142287, 9.897089], [4.879437, 1.818304, 9.889637], [6.252768, 5.86748, 7.969731], [8.422407, 4.246588, 7.970472], [5.131736, -0.103355, 8.020146], [7.347173, -1.739785, 7.978595], [4.070005, 7.520423, 7.955799], [8.105898, 6.12447, 6.128955], [4.814438, 1.812012, 6.118945], [4.325614, 5.605022, 6.118188], [6.509729, 3.930352, 5.811829], [3.300769, -0.397332, 6.118377]]}, "relaxed_by_dft_angstrom": {"symbols": ["Ir", "Ir", "Ir", "Ir", "Ir", "Ir", "Ir", "Ir", "Ir", "Ir", "Ir", "Ir", "Ir", "Ir", "Ir", "Ir", "Ir", "Ir", "Ir", "Ir", "Ir", "Ir", "Ir", "Ir", "Ir", "Ir", "Ir", "Ir", "Ir", "Ir", "Ir", "Ir", "Ir", "Ir", "Ir", "Ir", "Ir", "Ir", "Ir", "Ir", "Ir", "Ir", "Ir", "Ir", "Ir", "Ir", "Ir", "In", "Ir", "Ir", "Ir", "Ir", "Ir", "Ir", "Ir", "Ir", "Ir", "Ir", "Ir", "Ir", "Ir", "Ir", "Ir", "Ir", "Ir", "Ir", "Ir", "Ir", "Ir", "Ir", "Ir", "Ir", "Ir", "Ir", "Ir", "Ir", "Ir", "Ir", "Ir", "Ir", "Ir", "Ir", "Ir", "Ir", "Ir", "Ir", "Ir", "Ir", "Ir", "Ir", "Ir", "Ir", "Ir", "Ir", "Ir", "Ir", "Ir", "Ir", "Ir", "Ir"], "cell": [[8.154992, -2.718331, 0.0], [2.718331, 8.154992, 0.0], [0.0, 0.0, 19.742347]], "positions": [[7.872478, 2.585477, 15.988403], [2.449154, 2.562209, 15.983492], [2.456684, 5.303608, 15.689652], [10.625282, 5.322119, 15.994026], [7.913533, -0.149363, 15.989228], [9.256228, 3.921954, 17.8158], [3.815906, 3.955097, 17.814262], [6.519845, 1.218784, 17.818771], [1.102769, 1.22097, 17.855929], [9.26649, 1.219941, 17.817878], [10.590173, 5.286461, 0.00803], [7.890505, -0.121773, 0.011109], [7.904591, 2.553353, 0.011958], [2.484321, 2.586628, 0.009603], [2.463421, 5.293486, 0.00904], [1.124957, 1.196999, 1.889897], [9.287977, 1.227713, 1.93677], [9.257428, 3.924677, 1.948377], [3.823135, 3.950513, 1.948716], [6.512992, 1.216137, 1.940783], [2.452365, 2.549161, 3.797591], [2.465582, 5.299591, 4.072928], [5.196803, 2.592469, 3.778468], [7.941205, -0.166352, 3.675407], [7.880243, 2.561987, 3.77985], [8.717696, 2.337808, 13.654555], [2.717419, 3.449453, 13.65709], [10.314729, 4.494258, 13.663316], [7.043253, 0.178296, 13.666255], [1.088995, 1.251185, 13.955375], [2.436677, 5.344246, 11.790539], [4.614226, 3.71205, 11.825202], [6.778682, 2.085869, 11.832817], [8.97478, 0.43254, 11.829843], [8.410835, 4.237695, 11.834935], [7.077456, 0.186447, 9.882442], [1.071846, 1.26448, 9.892798], [8.66906, 2.329431, 9.896298], [2.735054, 3.418417, 9.89581], [10.314657, 4.525981, 9.913816], [8.995431, 0.455016, 7.993797], [2.962255, 1.513442, 7.953363], [2.448242, 5.358815, 8.007187], [4.613359, 3.715874, 7.953164], [6.767653, 2.123955, 7.976453], [2.685712, 3.478148, 6.123706], [10.334704, 4.532325, 6.128152], [7.044703, 0.220902, 6.032146], [1.136436, 1.209439, 5.834094], [8.767611, 2.413885, 6.115215], [2.434637, -0.131096, 15.988449], [7.889436, 5.277856, 15.982911], [5.175371, -0.130896, 15.690578], [5.186421, 2.602042, 15.993146], [5.19601, 5.288702, 15.985508], [3.818588, 1.204554, 17.813864], [6.535595, -1.485633, 17.820172], [3.806174, 6.656844, 17.81624], [6.536545, 3.935102, 17.853533], [6.55, 6.653556, 17.814165], [5.152926, 2.571944, 0.008949], [5.173986, 5.316, 0.013874], [2.468298, -0.167417, 0.004049], [7.912386, 5.294748, 0.003858], [5.175137, -0.145631, 0.006804], [6.540996, 3.928284, 1.913327], [6.546811, 6.644429, 1.944642], [3.819615, 1.20102, 1.945929], [6.523538, -1.498174, 1.935915], [3.802227, 6.650255, 1.950355], [7.881895, 5.270854, 3.783811], [5.153038, -0.154439, 4.03723], [10.618186, 5.328382, 3.777816], [5.19509, 5.280174, 3.787144], [2.429833, -0.137209, 3.777482], [3.284236, -0.375115, 13.657924], [8.153373, 6.175049, 13.662491], [4.87986, 1.784337, 13.656118], [4.323561, 5.610335, 13.664902], [6.527301, 3.971755, 13.959248], [5.161912, -0.095653, 11.794904], [7.341349, -1.720939, 11.833617], [4.067353, 7.524024, 11.835128], [6.259364, 5.863213, 11.829929], [2.977472, 1.518269, 11.827266], [4.365667, 5.624949, 9.908362], [6.516762, 3.993922, 9.901427], [3.228188, -0.382509, 9.902678], [8.168511, 6.145042, 9.89733], [4.880918, 1.820922, 9.884566], [6.254958, 5.867464, 7.968912], [8.423693, 4.245382, 7.96963], [5.135568, -0.105901, 8.016425], [7.34767, -1.738046, 7.975214], [4.067936, 7.527484, 7.954982], [8.100212, 6.122196, 6.124632], [4.803894, 1.814459, 6.112224], [4.323099, 5.612941, 6.117896], [6.50601, 3.931, 5.818443], [3.305334, -0.39923, 6.11718]]}}], "run_times": ["r²SCAN equation of state in the DFT code (1 atoms): 7 s on 16 vCPUs (AMD EPYC).", "vibrations with the learned potential PET-OMat (108 atoms): 88 s on 16 vCPUs (AMD EPYC).", "search for sites, and vibrations, with the learned potential PET-OMat, 4 runs (88 to 108 atoms): 93 to 188 s each on 16 vCPUs (AMD EPYC, Intel Xeon).", "r²SCAN relaxation, 13 runs (88 to 108 atoms): 32 to 1,123 s each on 16 vCPUs (AMD EPYC, Intel Xeon).", "search for the boundary's structure with the learned potential PET-OMat, 3 runs (88 to 100 atoms): 63 to 69 s each on 16 vCPUs (AMD EPYC)."]}